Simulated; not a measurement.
{"series": "Quadrupole couplings: single H atoms in oxygen vacancies in amorphous In–Ga–Zn oxide (In:Ga:Zn = 3:2:1)", "what_changes": "the site", "about": "These values are gathered from the members' own records, and the series may have further members that aren't given here. A pair of members is compared in the methods that have both. The methods disagree on it if two put it in opposite orders, each by more than any stated margin, and it's otherwise too close to tell if one is within that margin. Signs are counted likewise. A percentage is null where the mean size is within the margin. Agreement between methods doesn't show that they're right.", "quantities": [{"quantity": "the size of ⁷¹Ga's C_Q at a metal with a share of the trapped electrons at charge −1 (with two electrons trapped on metals), in MHz", "methods_and_checks": ["Plane-wave PAW DFT in VASP 6.6.1, with the potentials In_d, Ga_d_GW, Zn, O and H, at 450 eV, in a periodic amorphous cell of about 72 metal atoms, made self-consistent at the one k-point (¼, ¼, ¼). Each run begins with a rough one in PBEsol, which in a charged cell gives a BRMIX warning, as it starts from neutral atoms. Every run is a single point at a structure that r²SCAN relaxed in our DFT code, in a cell that a learned potential had quenched. A defect's structure is a minimum from a search about one site. It needn't be the lowest there, nor its charge the stable one. The cell has one defect for about 100 O, and a uniform background cancels any charge. Its O are matched to the perfect film's by the least movement, which also names any vacant site, and a distance from the defect is from the nearest of that site and its H. r²SCAN and LAK are meta-GGAs, and HSE06 is a screened hybrid. A quadrupole coupling, as NMR sees it, is C_Q = eQV_zz/h, where V_zz is the largest principal value in size of the electric field gradient at the nucleus, with the atoms at rest and no spin. η is that tensor's asymmetry, from 0 to 1, and near 1 the sign of C_Q means little. Q is 2.85783 for ²H, −25.58 for ¹⁷O, 772 for ¹¹⁵In, 107 for ⁷¹Ga and 122 for ⁶⁷Zn, in mb (Pyykkö, Mol. Phys. 116, 1328, 2018), the last good to 8%. The cores are frozen, so their polarisation is left out. The atoms described are any H, any hydroxyl's O, the nearest metal to any H on metal and, where electrons are trapped, the nearby metal or pair of metals whose spheres gain most s electrons in r²SCAN. Beside an H, those must also match the metals that hold the electrons in our DFT code. If that leaves no O or no metal, the most changed one is added, which is that within 4 Å whose 1s level the defect moves most, up or down. In, Ga and Zn count as bonded to O within 2.65, 2.35 and 2.5 Å, and to H within 2.45, 2.2 and 2.25, and H to O within 1.3. Against PySCF's r²SCAN with all electrons in 11 small molecules, the gradients at In, Ga and Zn were on average 10 to 12% too small with the usual potentials, and 2 to 4% with semicore ones, which free the next s and p shells. With either they were about 4% too small at O, and 3% too large at H. In four cells of amorphous InGaZnO₄, semicore potentials raised In's by 10%, Ga's by 9% and Zn's by 4%. No value here is corrected for that. In five defects' cells with the usual potentials, a cutoff of 600 eV or four k-points moved an element's in r²SCAN by under 1% on average. No larger cell was tried, and no second code has repeated a film. Against seven measured couplings of Zn, Ga and O in crystalline oxides and hydroxides, r²SCAN's median miss was 20%, which misses our bar of 15%, LAK's 20% and HSE06's 18%. r²SCAN's were 20 to 26% too small at three Ga, 43% at the one Zn, and up to 17% too large at three O. With semicore potentials, which we tried afterwards, its median miss was 18%. We found none at In or H, or in a film."], "members": [{"member": "cell 1, site 154, Ga 50 (3 O)", "note": "Its form is shallow in r²SCAN, and may ionise in a larger cell. Its form lies over another that a wider search found at its site. Its form is of a sort that in HSE06 is almost never as stable as charge +1, except in Ga-rich films with no In.", "r²SCAN": 19.9, "LAK": 21.5, "HSE06": 20.8}, {"member": "cell 1, site 157, Ga 48 (3 O)", "note": "Its form leaves a lasting rearrangement of the film. Its form lies over another that a wider search found at its site. Its form is of a sort that in HSE06 is almost never as stable as charge +1, except in Ga-rich films with no In.", "LAK": 46.6, "HSE06": 47.0}, {"member": "cell 1, site 157, from a later search, Ga 48 (3 O)", "note": "Its form leaves a lasting rearrangement of the film. Its form is of a sort that in HSE06 is almost never as stable as charge +1, except in Ga-rich films with no In.", "r²SCAN": 37.0, "LAK": 37.5, "HSE06": 38.2}, {"member": "cell 2, site 113, from a later search, Ga 48 (4 O)", "note": "Its form is of a sort that in HSE06 is almost never as stable as charge +1, except in Ga-rich films with no In.", "r²SCAN": 15.9, "LAK": 17.1, "HSE06": 16.4}, {"member": "cell 3, site 118, Ga 51 (3 O and 1 H)", "note": "Its form is shallow in r²SCAN, and may ionise in a larger cell. Its form is of a sort that in HSE06 is almost never as stable as charge +1, except in Ga-rich films with no In.", "r²SCAN": 20.8, "LAK": 22.3, "HSE06": 21.7}, {"member": "cell 3, site 129, from a later search, Ga 56 (3 O)", "note": "Its form is shallow in r²SCAN, and may ionise in a larger cell. Its form is of a sort that in HSE06 is almost never as stable as charge +1, except in Ga-rich films with no In.", "r²SCAN": 34.9, "LAK": 36.1, "HSE06": 36.2}, {"member": "cell 4, site 167, Ga 43 (3 O)", "note": "Its form is shallow in r²SCAN, and may ionise in a larger cell. Its form is of a sort that in HSE06 is almost never as stable as charge +1, except in Ga-rich films with no In.", "r²SCAN": 19.0, "LAK": 20.3, "HSE06": 19.9}, {"member": "cell 5, site 109, Ga 39 (3 O)", "note": "Its form is of a sort that in HSE06 is almost never as stable as charge +1, except in Ga-rich films with no In.", "r²SCAN": 17.2, "LAK": 18.6, "HSE06": 17.5}, {"member": "cell 5, site 73, Ga 42 (2 O)", "note": "Its form is shallow in r²SCAN, and may ionise in a larger cell. Its form lies over another that a wider search found at its site. Its form is of a sort that in HSE06 is almost never as stable as charge +1, except in Ga-rich films with no In.", "r²SCAN": 48.3, "LAK": 49.2, "HSE06": 49.0}, {"member": "cell 5, site 73, from a later search, Ga 42 (3 O)", "note": "Its form is shallow in r²SCAN, and may ionise in a larger cell. Its form is of a sort that in HSE06 is almost never as stable as charge +1, except in Ga-rich films with no In.", "r²SCAN": 11.1, "LAK": 12.8, "HSE06": 12.1}, {"member": "cell 6, site 108, Ga 58 (3 O)", "note": "Its form is shallow in r²SCAN, and may ionise in a larger cell. Its form lies over another that a wider search found at its site. Its form is of a sort that in HSE06 is almost never as stable as charge +1, except in Ga-rich films with no In.", "r²SCAN": 18.7, "LAK": 19.3, "HSE06": 19.5}, {"member": "cell 6, site 118, Ga 39 (3 O)", "note": "Its form is of a sort that in HSE06 is almost never as stable as charge +1, except in Ga-rich films with no In.", "r²SCAN": 29.9, "LAK": 31.2, "HSE06": 31.2}, {"member": "cell 7, site 80, Ga 38 (3 O)", "note": "Its form is shallow in r²SCAN, and may ionise in a larger cell. Its form leaves a lasting rearrangement of the film. Its form lies over another that a wider search found at its site. Its form is of a sort that in HSE06 is almost never as stable as charge +1, except in Ga-rich films with no In.", "r²SCAN": 23.0, "LAK": 24.2, "HSE06": 24.2}, {"member": "cell 7, site 80, Ga 50 (3 O)", "note": "Its form is shallow in r²SCAN, and may ionise in a larger cell. Its form leaves a lasting rearrangement of the film. Its form lies over another that a wider search found at its site. Its form is of a sort that in HSE06 is almost never as stable as charge +1, except in Ga-rich films with no In.", "r²SCAN": 14.5, "LAK": 15.6, "HSE06": 15.5}, {"member": "cell 7, site 80, from a later search, Ga 46 (3 O)", "note": "Its form leaves a lasting rearrangement of the film. Its form is of a sort that in HSE06 is almost never as stable as charge +1, except in Ga-rich films with no In.", "r²SCAN": 20.9, "LAK": 21.7, "HSE06": 21.8}, {"member": "cell 7, site 80, from a later search, Ga 54 (3 O)", "note": "Its form leaves a lasting rearrangement of the film. Its form is of a sort that in HSE06 is almost never as stable as charge +1, except in Ga-rich films with no In.", "r²SCAN": 23.3, "LAK": 23.8, "HSE06": 24.2}, {"member": "cell 8, site 107, from a later search, Ga 54 (4 O)", "note": "Its form is shallow in r²SCAN, and may ionise in a larger cell. Its form is of a sort that in HSE06 is almost never as stable as charge +1, except in Ga-rich films with no In.", "r²SCAN": 11.7, "LAK": 12.1, "HSE06": 12.3}, {"member": "cell 8, site 126, from a later search, Ga 50 (4 O)", "note": "Its form leaves a lasting rearrangement of the film. Its form is of a sort that in HSE06 is almost never as stable as charge +1, except in Ga-rich films with no In.", "r²SCAN": 5.9, "LAK": 5.8, "HSE06": 6.2}]}, {"quantity": "the size of ²H's C_Q at an H on metal at charge −1 (with two electrons trapped on metals), in MHz", "methods_and_checks": ["Plane-wave PAW DFT in VASP 6.6.1, with the potentials In_d, Ga_d_GW, Zn, O and H, at 450 eV, in a periodic amorphous cell of about 72 metal atoms, made self-consistent at the one k-point (¼, ¼, ¼). Each run begins with a rough one in PBEsol, which in a charged cell gives a BRMIX warning, as it starts from neutral atoms. Every run is a single point at a structure that r²SCAN relaxed in our DFT code, in a cell that a learned potential had quenched. A defect's structure is a minimum from a search about one site. It needn't be the lowest there, nor its charge the stable one. The cell has one defect for about 100 O, and a uniform background cancels any charge. Its O are matched to the perfect film's by the least movement, which also names any vacant site, and a distance from the defect is from the nearest of that site and its H. r²SCAN and LAK are meta-GGAs, and HSE06 is a screened hybrid. A quadrupole coupling, as NMR sees it, is C_Q = eQV_zz/h, where V_zz is the largest principal value in size of the electric field gradient at the nucleus, with the atoms at rest and no spin. η is that tensor's asymmetry, from 0 to 1, and near 1 the sign of C_Q means little. Q is 2.85783 for ²H, −25.58 for ¹⁷O, 772 for ¹¹⁵In, 107 for ⁷¹Ga and 122 for ⁶⁷Zn, in mb (Pyykkö, Mol. Phys. 116, 1328, 2018), the last good to 8%. The cores are frozen, so their polarisation is left out. The atoms described are any H, any hydroxyl's O, the nearest metal to any H on metal and, where electrons are trapped, the nearby metal or pair of metals whose spheres gain most s electrons in r²SCAN. Beside an H, those must also match the metals that hold the electrons in our DFT code. If that leaves no O or no metal, the most changed one is added, which is that within 4 Å whose 1s level the defect moves most, up or down. In, Ga and Zn count as bonded to O within 2.65, 2.35 and 2.5 Å, and to H within 2.45, 2.2 and 2.25, and H to O within 1.3. Against PySCF's r²SCAN with all electrons in 11 small molecules, the gradients at In, Ga and Zn were on average 10 to 12% too small with the usual potentials, and 2 to 4% with semicore ones, which free the next s and p shells. With either they were about 4% too small at O, and 3% too large at H. In four cells of amorphous InGaZnO₄, semicore potentials raised In's by 10%, Ga's by 9% and Zn's by 4%. No value here is corrected for that. In five defects' cells with the usual potentials, a cutoff of 600 eV or four k-points moved an element's in r²SCAN by under 1% on average. No larger cell was tried, and no second code has repeated a film. Against seven measured couplings of Zn, Ga and O in crystalline oxides and hydroxides, r²SCAN's median miss was 20%, which misses our bar of 15%, LAK's 20% and HSE06's 18%. r²SCAN's were 20 to 26% too small at three Ga, 43% at the one Zn, and up to 17% too large at three O. With semicore potentials, which we tried afterwards, its median miss was 18%. We found none at In or H, or in a film."], "members": [{"note": "Its form is shallow in r²SCAN, and may ionise in a larger cell. Its form lies over another that a wider search found at its site. Its form is of a sort that in HSE06 is almost never as stable as charge +1, except in Ga-rich films with no In.", "r²SCAN": 0.065, "LAK": 0.068, "HSE06": 0.067}, {"note": "Its form is shallow in r²SCAN, and may ionise in a larger cell. Its form lies over another that a wider search found at its site. Its form is of a sort that in HSE06 is almost never as stable as charge +1, except in Ga-rich films with no In.", "r²SCAN": 0.068, "LAK": 0.071, "HSE06": 0.07}, {"note": "Its form leaves a lasting rearrangement of the film. Its form lies over another that a wider search found at its site. Its form is of a sort that in HSE06 is almost never as stable as charge +1, except in Ga-rich films with no In.", "LAK": 0.056, "HSE06": 0.055}, {"note": "Its form leaves a lasting rearrangement of the film. Its form is of a sort that in HSE06 is almost never as stable as charge +1, except in Ga-rich films with no In.", "r²SCAN": 0.054, "LAK": 0.056, "HSE06": 0.055}, {"note": "Its form is of a sort that in HSE06 is almost never as stable as charge +1, except in Ga-rich films with no In.", "r²SCAN": 0.06, "LAK": 0.062, "HSE06": 0.062}, {"note": "Its form is shallow in r²SCAN, and may ionise in a larger cell. Its form leaves a lasting rearrangement of the film. Its form is of a sort that in HSE06 is almost never as stable as charge +1, except in Ga-rich films with no In.", "r²SCAN": 0.023, "LAK": 0.024, "HSE06": 0.024}, {"note": "Its form is shallow in r²SCAN, and may ionise in a larger cell. Its form lies over another that a wider search found at its site. Its form is of a sort that in HSE06 is almost never as stable as charge +1, except in Ga-rich films with no In.", "r²SCAN": 0.086, "LAK": 0.089, "HSE06": 0.089}, {"note": "Its form is of a sort that in HSE06 is almost never as stable as charge +1, except in Ga-rich films with no In.", "r²SCAN": 0.052, "LAK": 0.054}, {"note": "Its form is shallow in r²SCAN, and may ionise in a larger cell. Its form is of a sort that in HSE06 is almost never as stable as charge +1, except in Ga-rich films with no In.", "r²SCAN": 0.065, "LAK": 0.068, "HSE06": 0.067}, {"note": "Its form is shallow in r²SCAN, and may ionise in a larger cell. Its form is of a sort that in HSE06 is almost never as stable as charge +1, except in Ga-rich films with no In.", "r²SCAN": 0.077, "LAK": 0.079, "HSE06": 0.079}, {"note": "Its form is shallow in r²SCAN, and may ionise in a larger cell. Its form lies over another that a wider search found at its site. Its form is of a sort that in HSE06 is almost never as stable as charge +1, except in Ga-rich films with no In.", "r²SCAN": 0.102, "LAK": 0.106, "HSE06": 0.105}, {"note": "Its form is shallow in r²SCAN, and may ionise in a larger cell. Its form is of a sort that in HSE06 is almost never as stable as charge +1, except in Ga-rich films with no In.", "r²SCAN": 0.091, "LAK": 0.093, "HSE06": 0.093}, {"note": "Its form is shallow in r²SCAN, and may ionise in a larger cell. Its form leaves a lasting rearrangement of the film. Its form is of a sort that in HSE06 is almost never as stable as charge +1, except in Ga-rich films with no In.", "r²SCAN": 0.066, "LAK": 0.068, "HSE06": 0.069}, {"note": "Its form is shallow in r²SCAN, and may ionise in a larger cell. Its form is of a sort that in HSE06 is almost never as stable as charge +1, except in Ga-rich films with no In."}, {"note": "Its form is shallow in r²SCAN, and may ionise in a larger cell. Its form leaves a lasting rearrangement of the film. Its form is of a sort that in HSE06 is almost never as stable as charge +1, except in Ga-rich films with no In.", "r²SCAN": 0.069, "LAK": 0.071, "HSE06": 0.069}, {"note": "Its form is of a sort that in HSE06 is almost never as stable as charge +1, except in Ga-rich films with no In.", "r²SCAN": 0.065, "LAK": 0.066, "HSE06": 0.068}, {"note": "Its form is shallow in r²SCAN, and may ionise in a larger cell. Its form lies over another that a wider search found at its site. Its form is of a sort that in HSE06 is almost never as stable as charge +1, except in Ga-rich films with no In.", "r²SCAN": 0.062, "LAK": 0.065, "HSE06": 0.063}, {"note": "Its form is shallow in r²SCAN, and may ionise in a larger cell. Its form lies over another that a wider search found at its site. Its form is of a sort that in HSE06 is almost never as stable as charge +1, except in Ga-rich films with no In.", "r²SCAN": 0.061, "LAK": 0.063, "HSE06": 0.063}, {"note": "Its form is shallow in r²SCAN, and may ionise in a larger cell. Its form is of a sort that in HSE06 is almost never as stable as charge +1, except in Ga-rich films with no In.", "r²SCAN": 0.047, "LAK": 0.048, "HSE06": 0.048}, {"note": "Its form is shallow in r²SCAN, and may ionise in a larger cell. Its form lies over another that a wider search found at its site. Its form is of a sort that in HSE06 is almost never as stable as charge +1, except in Ga-rich films with no In.", "r²SCAN": 0.078, "LAK": 0.082, "HSE06": 0.079}, {"note": "Its form is of a sort that in HSE06 is almost never as stable as charge +1, except in Ga-rich films with no In.", "r²SCAN": 0.085, "LAK": 0.088, "HSE06": 0.087}, {"note": "Its form lies over another that a wider search found at its site. Its form is of a sort that in HSE06 is almost never as stable as charge +1, except in Ga-rich films with no In.", "r²SCAN": 0.074, "LAK": 0.077, "HSE06": 0.077}, {"note": "Its form is shallow in r²SCAN, and may ionise in a larger cell. Its form is of a sort that in HSE06 is almost never as stable as charge +1, except in Ga-rich films with no In.", "r²SCAN": 0.054, "LAK": 0.056, "HSE06": 0.055}, {"note": "Its form is of a sort that in HSE06 is almost never as stable as charge +1, except in Ga-rich films with no In.", "r²SCAN": 0.036, "LAK": 0.037, "HSE06": 0.037}, {"note": "Its form is shallow in r²SCAN, and may ionise in a larger cell. Its form leaves a lasting rearrangement of the film. Its form lies over another that a wider search found at its site. Its form is of a sort that in HSE06 is almost never as stable as charge +1, except in Ga-rich films with no In.", "r²SCAN": 0.068, "LAK": 0.07, "HSE06": 0.069}, {"note": "Its form leaves a lasting rearrangement of the film. Its form is of a sort that in HSE06 is almost never as stable as charge +1, except in Ga-rich films with no In.", "r²SCAN": 0.068, "LAK": 0.072, "HSE06": 0.069}, {"note": "Its form is shallow in r²SCAN, and may ionise in a larger cell. Its form lies over another that a wider search found at its site. Its form is of a sort that in HSE06 is almost never as stable as charge +1, except in Ga-rich films with no In.", "r²SCAN": 0.052, "HSE06": 0.054}, {"note": "Its form is shallow in r²SCAN, and may ionise in a larger cell. Its form is of a sort that in HSE06 is almost never as stable as charge +1, except in Ga-rich films with no In.", "r²SCAN": 0.061, "LAK": 0.063, "HSE06": 0.064}, {"note": "Its form is shallow in r²SCAN, and may ionise in a larger cell. Its form leaves a lasting rearrangement of the film. Its form lies over another that a wider search found at its site. Its form is of a sort that in HSE06 is almost never as stable as charge +1, except in Ga-rich films with no In.", "LAK": 0.052}, {"note": "Its form leaves a lasting rearrangement of the film. Its form is of a sort that in HSE06 is almost never as stable as charge +1, except in Ga-rich films with no In.", "r²SCAN": 0.086, "LAK": 0.089, "HSE06": 0.086}, {"note": "Its form is shallow in r²SCAN, and may ionise in a larger cell. Its form lies over another that a wider search found at its site. Its form is of a sort that in HSE06 is almost never as stable as charge +1, except in Ga-rich films with no In.", "r²SCAN": 0.057, "LAK": 0.059, "HSE06": 0.059}, {"note": "Its form is shallow in r²SCAN, and may ionise in a larger cell. Its form lies over another that a wider search found at its site. Its form is of a sort that in HSE06 is almost never as stable as charge +1, except in Ga-rich films with no In.", "r²SCAN": 0.062, "LAK": 0.065, "HSE06": 0.063}]}, {"quantity": "the size of ²H's C_Q at an H on metal at charge +1, in MHz", "methods_and_checks": ["Plane-wave PAW DFT in VASP 6.6.1, with the potentials In_d, Ga_d_GW, Zn, O and H, at 450 eV, in a periodic amorphous cell of about 72 metal atoms, made self-consistent at the one k-point (¼, ¼, ¼). Each run begins with a rough one in PBEsol, which in a charged cell gives a BRMIX warning, as it starts from neutral atoms. Every run is a single point at a structure that r²SCAN relaxed in our DFT code, in a cell that a learned potential had quenched. A defect's structure is a minimum from a search about one site. It needn't be the lowest there, nor its charge the stable one. The cell has one defect for about 100 O, and a uniform background cancels any charge. Its O are matched to the perfect film's by the least movement, which also names any vacant site, and a distance from the defect is from the nearest of that site and its H. r²SCAN and LAK are meta-GGAs, and HSE06 is a screened hybrid. A quadrupole coupling, as NMR sees it, is C_Q = eQV_zz/h, where V_zz is the largest principal value in size of the electric field gradient at the nucleus, with the atoms at rest and no spin. η is that tensor's asymmetry, from 0 to 1, and near 1 the sign of C_Q means little. Q is 2.85783 for ²H, −25.58 for ¹⁷O, 772 for ¹¹⁵In, 107 for ⁷¹Ga and 122 for ⁶⁷Zn, in mb (Pyykkö, Mol. Phys. 116, 1328, 2018), the last good to 8%. The cores are frozen, so their polarisation is left out. The atoms described are any H, any hydroxyl's O, the nearest metal to any H on metal and, where electrons are trapped, the nearby metal or pair of metals whose spheres gain most s electrons in r²SCAN. Beside an H, those must also match the metals that hold the electrons in our DFT code. If that leaves no O or no metal, the most changed one is added, which is that within 4 Å whose 1s level the defect moves most, up or down. In, Ga and Zn count as bonded to O within 2.65, 2.35 and 2.5 Å, and to H within 2.45, 2.2 and 2.25, and H to O within 1.3. Against PySCF's r²SCAN with all electrons in 11 small molecules, the gradients at In, Ga and Zn were on average 10 to 12% too small with the usual potentials, and 2 to 4% with semicore ones, which free the next s and p shells. With either they were about 4% too small at O, and 3% too large at H. In four cells of amorphous InGaZnO₄, semicore potentials raised In's by 10%, Ga's by 9% and Zn's by 4%. No value here is corrected for that. In five defects' cells with the usual potentials, a cutoff of 600 eV or four k-points moved an element's in r²SCAN by under 1% on average. No larger cell was tried, and no second code has repeated a film. Against seven measured couplings of Zn, Ga and O in crystalline oxides and hydroxides, r²SCAN's median miss was 20%, which misses our bar of 15%, LAK's 20% and HSE06's 18%. r²SCAN's were 20 to 26% too small at three Ga, 43% at the one Zn, and up to 17% too large at three O. With semicore potentials, which we tried afterwards, its median miss was 18%. We found none at In or H, or in a film."], "members": [{"r²SCAN": 0.035, "LAK": 0.036, "HSE06": 0.035}, {"r²SCAN": 0.066, "LAK": 0.069, "HSE06": 0.068}, {"r²SCAN": 0.031, "LAK": 0.032, "HSE06": 0.032}, {"r²SCAN": 0.034, "LAK": 0.036, "HSE06": 0.035}, {"r²SCAN": 0.05, "LAK": 0.052, "HSE06": 0.052}, {"note": "Its form leaves a lasting rearrangement of the film.", "r²SCAN": 0.069, "LAK": 0.072, "HSE06": 0.071}, {"note": "Its form leaves a lasting rearrangement of the film.", "r²SCAN": 0.068, "LAK": 0.071, "HSE06": 0.071}, {"note": "Its form leaves a lasting rearrangement of the film.", "r²SCAN": 0.09, "LAK": 0.093, "HSE06": 0.091}, {"r²SCAN": 0.06, "LAK": 0.062, "HSE06": 0.063}, {"r²SCAN": 0.02, "LAK": 0.021, "HSE06": 0.021}, {"r²SCAN": 0.039, "LAK": 0.041, "HSE06": 0.04}, {"r²SCAN": 0.069, "LAK": 0.071, "HSE06": 0.07}, {"r²SCAN": 0.079, "LAK": 0.082, "HSE06": 0.081}, {"r²SCAN": 0.065, "LAK": 0.068, "HSE06": 0.067}, {"r²SCAN": 0.06, "LAK": 0.063, "HSE06": 0.062}, {"r²SCAN": 0.088, "LAK": 0.091, "HSE06": 0.089}, {"r²SCAN": 0.066, "LAK": 0.068, "HSE06": 0.068}, {"r²SCAN": 0.084, "LAK": 0.086, "HSE06": 0.087}, {"r²SCAN": 0.035, "LAK": 0.037, "HSE06": 0.036}, {"r²SCAN": 0.043, "LAK": 0.045, "HSE06": 0.044}, {"note": "Its form lies over another that a wider search found at its site."}, {"note": "Its form leaves a lasting rearrangement of the film.", "r²SCAN": 0.042, "LAK": 0.043, "HSE06": 0.044}, {"note": "Its form lies over another that a wider search found at its site.", "r²SCAN": 0.036, "LAK": 0.038, "HSE06": 0.038}, {"note": "Its form leaves a lasting rearrangement of the film.", "r²SCAN": 0.054, "LAK": 0.057, "HSE06": 0.056}, {"r²SCAN": 0.037, "LAK": 0.038, "HSE06": 0.038}]}, {"quantity": "the size of ¹¹⁵In's C_Q at the nearest metal to an H on metal at charge −1 (with two electrons trapped on metals), in MHz", "methods_and_checks": ["Plane-wave PAW DFT in VASP 6.6.1, with the potentials In_d, Ga_d_GW, Zn, O and H, at 450 eV, in a periodic amorphous cell of about 72 metal atoms, made self-consistent at the one k-point (¼, ¼, ¼). Each run begins with a rough one in PBEsol, which in a charged cell gives a BRMIX warning, as it starts from neutral atoms. Every run is a single point at a structure that r²SCAN relaxed in our DFT code, in a cell that a learned potential had quenched. A defect's structure is a minimum from a search about one site. It needn't be the lowest there, nor its charge the stable one. The cell has one defect for about 100 O, and a uniform background cancels any charge. Its O are matched to the perfect film's by the least movement, which also names any vacant site, and a distance from the defect is from the nearest of that site and its H. r²SCAN and LAK are meta-GGAs, and HSE06 is a screened hybrid. A quadrupole coupling, as NMR sees it, is C_Q = eQV_zz/h, where V_zz is the largest principal value in size of the electric field gradient at the nucleus, with the atoms at rest and no spin. η is that tensor's asymmetry, from 0 to 1, and near 1 the sign of C_Q means little. Q is 2.85783 for ²H, −25.58 for ¹⁷O, 772 for ¹¹⁵In, 107 for ⁷¹Ga and 122 for ⁶⁷Zn, in mb (Pyykkö, Mol. Phys. 116, 1328, 2018), the last good to 8%. The cores are frozen, so their polarisation is left out. The atoms described are any H, any hydroxyl's O, the nearest metal to any H on metal and, where electrons are trapped, the nearby metal or pair of metals whose spheres gain most s electrons in r²SCAN. Beside an H, those must also match the metals that hold the electrons in our DFT code. If that leaves no O or no metal, the most changed one is added, which is that within 4 Å whose 1s level the defect moves most, up or down. In, Ga and Zn count as bonded to O within 2.65, 2.35 and 2.5 Å, and to H within 2.45, 2.2 and 2.25, and H to O within 1.3. Against PySCF's r²SCAN with all electrons in 11 small molecules, the gradients at In, Ga and Zn were on average 10 to 12% too small with the usual potentials, and 2 to 4% with semicore ones, which free the next s and p shells. With either they were about 4% too small at O, and 3% too large at H. In four cells of amorphous InGaZnO₄, semicore potentials raised In's by 10%, Ga's by 9% and Zn's by 4%. No value here is corrected for that. In five defects' cells with the usual potentials, a cutoff of 600 eV or four k-points moved an element's in r²SCAN by under 1% on average. No larger cell was tried, and no second code has repeated a film. Against seven measured couplings of Zn, Ga and O in crystalline oxides and hydroxides, r²SCAN's median miss was 20%, which misses our bar of 15%, LAK's 20% and HSE06's 18%. r²SCAN's were 20 to 26% too small at three Ga, 43% at the one Zn, and up to 17% too large at three O. With semicore potentials, which we tried afterwards, its median miss was 18%. We found none at In or H, or in a film."], "members": [{"member": "cell 1, site 154, In 31 (4 O and 1 H)", "note": "Its form is shallow in r²SCAN, and may ionise in a larger cell. Its form lies over another that a wider search found at its site. Its form is of a sort that in HSE06 is almost never as stable as charge +1, except in Ga-rich films with no In.", "r²SCAN": 113.0, "LAK": 111.0, "HSE06": 117.0}, {"member": "cell 1, site 157, In 17 (4 O and 1 H)", "note": "Its form leaves a lasting rearrangement of the film. Its form lies over another that a wider search found at its site. Its form is of a sort that in HSE06 is almost never as stable as charge +1, except in Ga-rich films with no In.", "r²SCAN": 375.0, "LAK": 367.0, "HSE06": 394.0}, {"member": "cell 1, site 157, from a later search, In 17 (4 O and 1 H)", "note": "Its form leaves a lasting rearrangement of the film. Its form is of a sort that in HSE06 is almost never as stable as charge +1, except in Ga-rich films with no In.", "r²SCAN": 368.0, "LAK": 360.0, "HSE06": 386.0}, {"member": "cell 2, site 109, In 13 (5 O and 1 H)", "note": "Its form is shallow in r²SCAN, and may ionise in a larger cell. Its form leaves a lasting rearrangement of the film. Its form is of a sort that in HSE06 is almost never as stable as charge +1, except in Ga-rich films with no In.", "r²SCAN": 160.0, "LAK": 158.0, "HSE06": 169.0}, {"member": "cell 2, site 82, In 3 (4 O and 1 H)", "note": "Its form is shallow in r²SCAN, and may ionise in a larger cell. Its form is of a sort that in HSE06 is almost never as stable as charge +1, except in Ga-rich films with no In.", "r²SCAN": 317.0, "LAK": 314.0, "HSE06": 333.0}, {"member": "cell 4, site 167, In 21 (4 O and 1 H)", "note": "Its form is shallow in r²SCAN, and may ionise in a larger cell. Its form is of a sort that in HSE06 is almost never as stable as charge +1, except in Ga-rich films with no In.", "r²SCAN": 377.0, "LAK": 374.0, "HSE06": 394.0}, {"member": "cell 5, site 73, In 27 (5 O and 1 H)", "note": "Its form is shallow in r²SCAN, and may ionise in a larger cell. Its form lies over another that a wider search found at its site. Its form is of a sort that in HSE06 is almost never as stable as charge +1, except in Ga-rich films with no In.", "r²SCAN": 150.0, "LAK": 149.0, "HSE06": 156.0}, {"member": "cell 5, site 73, from a later search, In 1 (4 O and 1 H)", "note": "Its form is shallow in r²SCAN, and may ionise in a larger cell. Its form is of a sort that in HSE06 is almost never as stable as charge +1, except in Ga-rich films with no In.", "r²SCAN": 170.0, "LAK": 171.0, "HSE06": 177.0}, {"member": "cell 7, site 76, In 27 (5 O and 1 H)", "note": "Its form is of a sort that in HSE06 is almost never as stable as charge +1, except in Ga-rich films with no In.", "r²SCAN": 149.0, "LAK": 147.0, "HSE06": 156.0}, {"member": "cell 7, site 80, from a later search, In 15 (4 O and 1 H)", "note": "Its form leaves a lasting rearrangement of the film. Its form is of a sort that in HSE06 is almost never as stable as charge +1, except in Ga-rich films with no In.", "r²SCAN": 463.0, "LAK": 460.0, "HSE06": 484.0}, {"member": "cell 8, site 85, In 34 (4 O and 1 H)", "note": "Its form is shallow in r²SCAN, and may ionise in a larger cell. Its form lies over another that a wider search found at its site. Its form is of a sort that in HSE06 is almost never as stable as charge +1, except in Ga-rich films with no In.", "r²SCAN": 56.0, "LAK": 53.0, "HSE06": 62.0}, {"member": "cell 8, site 85, from a later search, In 20 (4 O and 1 H)", "note": "Its form is shallow in r²SCAN, and may ionise in a larger cell. Its form lies over another that a wider search found at its site. Its form is of a sort that in HSE06 is almost never as stable as charge +1, except in Ga-rich films with no In.", "r²SCAN": 525.0, "LAK": 519.0, "HSE06": 544.0}], "agreement": {"margin": 2.0, "all methods": {"on_each_member's_sign": {"agree": 12, "disagree": 0}, "on_each_pair's_order": {"agree": 64, "disagree": 0, "too_close_to_tell": 2}}, "LAK against r²SCAN": {"on_each_member's_sign": {"agree": 12, "disagree": 0}, "on_each_pair's_order": {"agree": 64, "disagree": 0, "too_close_to_tell": 2}, "mean_difference": -3.33, "mean_absolute_difference_as_percent_of_the_mean_size": 1.3, "mean_absolute_difference_in_changes_between_members_as_percent_of_their_mean_size": 1.7}, "HSE06 against r²SCAN": {"on_each_member's_sign": {"agree": 12, "disagree": 0}, "on_each_pair's_order": {"agree": 64, "disagree": 0, "too_close_to_tell": 2}, "mean_difference": 12.4, "mean_absolute_difference_as_percent_of_the_mean_size": 4.6, "mean_absolute_difference_in_changes_between_members_as_percent_of_their_mean_size": 4.1}}}, {"quantity": "the size of ¹¹⁵In's C_Q at a metal with a share of the trapped electrons at charge −1 (with two electrons trapped on metals), in MHz", "methods_and_checks": ["Plane-wave PAW DFT in VASP 6.6.1, with the potentials In_d, Ga_d_GW, Zn, O and H, at 450 eV, in a periodic amorphous cell of about 72 metal atoms, made self-consistent at the one k-point (¼, ¼, ¼). Each run begins with a rough one in PBEsol, which in a charged cell gives a BRMIX warning, as it starts from neutral atoms. Every run is a single point at a structure that r²SCAN relaxed in our DFT code, in a cell that a learned potential had quenched. A defect's structure is a minimum from a search about one site. It needn't be the lowest there, nor its charge the stable one. The cell has one defect for about 100 O, and a uniform background cancels any charge. Its O are matched to the perfect film's by the least movement, which also names any vacant site, and a distance from the defect is from the nearest of that site and its H. r²SCAN and LAK are meta-GGAs, and HSE06 is a screened hybrid. A quadrupole coupling, as NMR sees it, is C_Q = eQV_zz/h, where V_zz is the largest principal value in size of the electric field gradient at the nucleus, with the atoms at rest and no spin. η is that tensor's asymmetry, from 0 to 1, and near 1 the sign of C_Q means little. Q is 2.85783 for ²H, −25.58 for ¹⁷O, 772 for ¹¹⁵In, 107 for ⁷¹Ga and 122 for ⁶⁷Zn, in mb (Pyykkö, Mol. Phys. 116, 1328, 2018), the last good to 8%. The cores are frozen, so their polarisation is left out. The atoms described are any H, any hydroxyl's O, the nearest metal to any H on metal and, where electrons are trapped, the nearby metal or pair of metals whose spheres gain most s electrons in r²SCAN. Beside an H, those must also match the metals that hold the electrons in our DFT code. If that leaves no O or no metal, the most changed one is added, which is that within 4 Å whose 1s level the defect moves most, up or down. In, Ga and Zn count as bonded to O within 2.65, 2.35 and 2.5 Å, and to H within 2.45, 2.2 and 2.25, and H to O within 1.3. Against PySCF's r²SCAN with all electrons in 11 small molecules, the gradients at In, Ga and Zn were on average 10 to 12% too small with the usual potentials, and 2 to 4% with semicore ones, which free the next s and p shells. With either they were about 4% too small at O, and 3% too large at H. In four cells of amorphous InGaZnO₄, semicore potentials raised In's by 10%, Ga's by 9% and Zn's by 4%. No value here is corrected for that. In five defects' cells with the usual potentials, a cutoff of 600 eV or four k-points moved an element's in r²SCAN by under 1% on average. No larger cell was tried, and no second code has repeated a film. Against seven measured couplings of Zn, Ga and O in crystalline oxides and hydroxides, r²SCAN's median miss was 20%, which misses our bar of 15%, LAK's 20% and HSE06's 18%. r²SCAN's were 20 to 26% too small at three Ga, 43% at the one Zn, and up to 17% too large at three O. With semicore potentials, which we tried afterwards, its median miss was 18%. We found none at In or H, or in a film."], "members": [{"member": "cell 1, site 154, In 8 (4 O and 1 H)", "note": "Its form is shallow in r²SCAN, and may ionise in a larger cell. Its form lies over another that a wider search found at its site. Its form is of a sort that in HSE06 is almost never as stable as charge +1, except in Ga-rich films with no In.", "r²SCAN": 225.0, "LAK": 229.0, "HSE06": 236.0}, {"member": "cell 1, site 154, from a later search, In 30 (5 O)", "note": "Its form is shallow in r²SCAN, and may ionise in a larger cell. Its form lies over another that a wider search found at its site. Its form is of a sort that in HSE06 is almost never as stable as charge +1, except in Ga-rich films with no In.", "r²SCAN": 147.0, "LAK": 150.0, "HSE06": 159.0}, {"member": "cell 1, site 154, from a later search, In 8 (4 O)", "note": "Its form is shallow in r²SCAN, and may ionise in a larger cell. Its form lies over another that a wider search found at its site. Its form is of a sort that in HSE06 is almost never as stable as charge +1, except in Ga-rich films with no In.", "r²SCAN": 166.0, "LAK": 180.0, "HSE06": 183.0}, {"member": "cell 1, site 157, In 7 (3 O)", "note": "Its form leaves a lasting rearrangement of the film. Its form lies over another that a wider search found at its site. Its form is of a sort that in HSE06 is almost never as stable as charge +1, except in Ga-rich films with no In.", "r²SCAN": 422.0, "LAK": 429.0, "HSE06": 449.0}, {"member": "cell 1, site 157, from a later search, In 7 (3 O)", "note": "Its form leaves a lasting rearrangement of the film. Its form is of a sort that in HSE06 is almost never as stable as charge +1, except in Ga-rich films with no In.", "r²SCAN": 414.0, "LAK": 422.0, "HSE06": 442.0}, {"member": "cell 1, site 159, In 15 (3 O)", "note": "Its form is of a sort that in HSE06 is almost never as stable as charge +1, except in Ga-rich films with no In.", "r²SCAN": 378.0, "LAK": 387.0, "HSE06": 401.0}, {"member": "cell 1, site 159, In 33 (4 O)", "note": "Its form is of a sort that in HSE06 is almost never as stable as charge +1, except in Ga-rich films with no In.", "r²SCAN": 291.0, "LAK": 307.0, "HSE06": 311.0}, {"member": "cell 2, site 109, In 0 (5 O)", "note": "Its form is shallow in r²SCAN, and may ionise in a larger cell. Its form leaves a lasting rearrangement of the film. Its form is of a sort that in HSE06 is almost never as stable as charge +1, except in Ga-rich films with no In.", "r²SCAN": 226.0, "LAK": 232.0, "HSE06": 243.0}, {"member": "cell 2, site 113, In 0 (4 O)", "note": "Its form is shallow in r²SCAN, and may ionise in a larger cell. Its form lies over another that a wider search found at its site. Its form is of a sort that in HSE06 is almost never as stable as charge +1, except in Ga-rich films with no In.", "r²SCAN": 258.0, "LAK": 269.0, "HSE06": 279.0}, {"member": "cell 2, site 113, In 14 (5 O)", "note": "Its form is shallow in r²SCAN, and may ionise in a larger cell. Its form lies over another that a wider search found at its site. Its form is of a sort that in HSE06 is almost never as stable as charge +1, except in Ga-rich films with no In.", "r²SCAN": 134.0, "LAK": 125.0, "HSE06": 132.0}, {"member": "cell 2, site 113, from a later search, In 19 (3 O and 1 H)", "note": "Its form is of a sort that in HSE06 is almost never as stable as charge +1, except in Ga-rich films with no In.", "r²SCAN": 371.0, "LAK": 391.0, "HSE06": 397.0}, {"member": "cell 2, site 82, In 1 (4 O)", "note": "Its form is shallow in r²SCAN, and may ionise in a larger cell. Its form is of a sort that in HSE06 is almost never as stable as charge +1, except in Ga-rich films with no In.", "r²SCAN": 328.0, "LAK": 343.0, "HSE06": 352.0}, {"member": "cell 2, site 82, In 10 (6 O)", "note": "Its form is shallow in r²SCAN, and may ionise in a larger cell. Its form is of a sort that in HSE06 is almost never as stable as charge +1, except in Ga-rich films with no In.", "r²SCAN": 144.0, "LAK": 149.0, "HSE06": 155.0}, {"member": "cell 3, site 118, In 29 (3 O)", "note": "Its form is shallow in r²SCAN, and may ionise in a larger cell. Its form is of a sort that in HSE06 is almost never as stable as charge +1, except in Ga-rich films with no In.", "r²SCAN": 283.0, "LAK": 297.0, "HSE06": 303.0}, {"member": "cell 3, site 129, In 23 (3 O)", "note": "Its form is shallow in r²SCAN, and may ionise in a larger cell. Its form lies over another that a wider search found at its site. Its form is of a sort that in HSE06 is almost never as stable as charge +1, except in Ga-rich films with no In.", "r²SCAN": 223.0, "LAK": 221.0, "HSE06": 229.0}, {"member": "cell 3, site 141, In 11 (5 O)", "note": "Its form is shallow in r²SCAN, and may ionise in a larger cell. Its form leaves a lasting rearrangement of the film. Its form is of a sort that in HSE06 is almost never as stable as charge +1, except in Ga-rich films with no In.", "r²SCAN": 239.0, "LAK": 247.0, "HSE06": 258.0}, {"member": "cell 3, site 141, In 24 (5 O)", "note": "Its form is shallow in r²SCAN, and may ionise in a larger cell. Its form leaves a lasting rearrangement of the film. Its form is of a sort that in HSE06 is almost never as stable as charge +1, except in Ga-rich films with no In.", "r²SCAN": 189.0, "LAK": 184.0, "HSE06": 194.0}, {"member": "cell 4, site 167, In 10 (4 O)", "note": "Its form is shallow in r²SCAN, and may ionise in a larger cell. Its form is of a sort that in HSE06 is almost never as stable as charge +1, except in Ga-rich films with no In.", "r²SCAN": 301.0, "LAK": 316.0, "HSE06": 323.0}, {"member": "cell 4, site 78, In 27 (4 O and 1 H)", "note": "Its form is shallow in r²SCAN, and may ionise in a larger cell. Its form leaves a lasting rearrangement of the film. Its form is of a sort that in HSE06 is almost never as stable as charge +1, except in Ga-rich films with no In.", "r²SCAN": 337.0, "LAK": 330.0, "HSE06": 357.0}, {"member": "cell 4, site 78, In 30 (3 O)", "note": "Its form is shallow in r²SCAN, and may ionise in a larger cell. Its form leaves a lasting rearrangement of the film. Its form is of a sort that in HSE06 is almost never as stable as charge +1, except in Ga-rich films with no In.", "r²SCAN": 331.0, "LAK": 333.0, "HSE06": 344.0}, {"member": "cell 5, site 109, In 7 (4 O)", "note": "Its form is of a sort that in HSE06 is almost never as stable as charge +1, except in Ga-rich films with no In.", "r²SCAN": 235.0, "LAK": 251.0, "HSE06": 254.0}, {"member": "cell 5, site 117, In 5 (3 O)", "note": "Its form is shallow in r²SCAN, and may ionise in a larger cell. Its form lies over another that a wider search found at its site. Its form is of a sort that in HSE06 is almost never as stable as charge +1, except in Ga-rich films with no In.", "r²SCAN": 204.0, "LAK": 188.0, "HSE06": 207.0}, {"member": "cell 5, site 73, from a later search, In 27 (4 O and 1 H)", "note": "Its form is shallow in r²SCAN, and may ionise in a larger cell. Its form is of a sort that in HSE06 is almost never as stable as charge +1, except in Ga-rich films with no In.", "r²SCAN": 297.0, "LAK": 309.0, "HSE06": 323.0}, {"member": "cell 6, site 108, In 2 (5 O)", "note": "Its form is shallow in r²SCAN, and may ionise in a larger cell. Its form lies over another that a wider search found at its site. Its form is of a sort that in HSE06 is almost never as stable as charge +1, except in Ga-rich films with no In.", "r²SCAN": 129.0, "LAK": 136.0, "HSE06": 145.0}, {"member": "cell 6, site 150, In 11 (4 O)", "note": "Its form lies over another that a wider search found at its site. Its form is of a sort that in HSE06 is almost never as stable as charge +1, except in Ga-rich films with no In.", "r²SCAN": 252.0, "LAK": 268.0, "HSE06": 268.0}, {"member": "cell 6, site 150, In 5 (4 O)", "note": "Its form lies over another that a wider search found at its site. Its form is of a sort that in HSE06 is almost never as stable as charge +1, except in Ga-rich films with no In.", "r²SCAN": 303.0, "LAK": 318.0, "HSE06": 322.0}, {"member": "cell 7, site 111, In 0 (5 O)", "note": "Its form is shallow in r²SCAN, and may ionise in a larger cell. Its form is of a sort that in HSE06 is almost never as stable as charge +1, except in Ga-rich films with no In.", "r²SCAN": 176.0, "LAK": 171.0, "HSE06": 185.0}, {"member": "cell 7, site 111, In 28 (3 O)", "note": "Its form is shallow in r²SCAN, and may ionise in a larger cell. Its form is of a sort that in HSE06 is almost never as stable as charge +1, except in Ga-rich films with no In.", "r²SCAN": 347.0, "LAK": 364.0, "HSE06": 372.0}, {"member": "cell 7, site 76, In 14 (4 O)", "note": "Its form is of a sort that in HSE06 is almost never as stable as charge +1, except in Ga-rich films with no In.", "r²SCAN": 237.0, "LAK": 250.0, "HSE06": 254.0}, {"member": "cell 7, site 76, In 31 (3 O)", "note": "Its form is of a sort that in HSE06 is almost never as stable as charge +1, except in Ga-rich films with no In.", "r²SCAN": 323.0, "LAK": 327.0, "HSE06": 338.0}, {"member": "cell 8, site 107, In 22 (5 O)", "note": "Its form is shallow in r²SCAN, and may ionise in a larger cell. Its form lies over another that a wider search found at its site. Its form is of a sort that in HSE06 is almost never as stable as charge +1, except in Ga-rich films with no In.", "r²SCAN": 154.0, "LAK": 154.0, "HSE06": 158.0}, {"member": "cell 8, site 107, In 35 (4 O)", "note": "Its form is shallow in r²SCAN, and may ionise in a larger cell. Its form lies over another that a wider search found at its site. Its form is of a sort that in HSE06 is almost never as stable as charge +1, except in Ga-rich films with no In.", "r²SCAN": 215.0, "LAK": 227.0, "HSE06": 235.0}, {"member": "cell 8, site 107, from a later search, In 17 (4 O)", "note": "Its form is shallow in r²SCAN, and may ionise in a larger cell. Its form is of a sort that in HSE06 is almost never as stable as charge +1, except in Ga-rich films with no In.", "r²SCAN": 203.0, "LAK": 219.0, "HSE06": 220.0}, {"member": "cell 8, site 126, In 15 (4 O)", "note": "Its form is shallow in r²SCAN, and may ionise in a larger cell. Its form leaves a lasting rearrangement of the film. Its form lies over another that a wider search found at its site. Its form is of a sort that in HSE06 is almost never as stable as charge +1, except in Ga-rich films with no In.", "r²SCAN": 220.0, "LAK": 238.0, "HSE06": 236.0}, {"member": "cell 8, site 126, In 5 (5 O)", "note": "Its form is shallow in r²SCAN, and may ionise in a larger cell. Its form leaves a lasting rearrangement of the film. Its form lies over another that a wider search found at its site. Its form is of a sort that in HSE06 is almost never as stable as charge +1, except in Ga-rich films with no In.", "r²SCAN": 163.0, "LAK": 170.0, "HSE06": 175.0}, {"member": "cell 8, site 126, from a later search, In 15 (4 O)", "note": "Its form leaves a lasting rearrangement of the film. Its form is of a sort that in HSE06 is almost never as stable as charge +1, except in Ga-rich films with no In.", "r²SCAN": 237.0, "LAK": 251.0, "HSE06": 256.0}, {"member": "cell 8, site 85, In 20 (3 O)", "note": "Its form is shallow in r²SCAN, and may ionise in a larger cell. Its form lies over another that a wider search found at its site. Its form is of a sort that in HSE06 is almost never as stable as charge +1, except in Ga-rich films with no In.", "r²SCAN": 283.0, "LAK": 303.0, "HSE06": 304.0}, {"member": "cell 8, site 85, from a later search, In 1 (5 O)", "note": "Its form is shallow in r²SCAN, and may ionise in a larger cell. Its form lies over another that a wider search found at its site. Its form is of a sort that in HSE06 is almost never as stable as charge +1, except in Ga-rich films with no In.", "r²SCAN": 175.0, "LAK": 168.0, "HSE06": 180.0}, {"member": "cell 8, site 85, from a later search, In 34 (4 O)", "note": "Its form is shallow in r²SCAN, and may ionise in a larger cell. Its form lies over another that a wider search found at its site. Its form is of a sort that in HSE06 is almost never as stable as charge +1, except in Ga-rich films with no In.", "r²SCAN": 139.0, "LAK": 160.0, "HSE06": 158.0}], "agreement": {"margin": 2.0, "all methods": {"on_each_member's_sign": {"agree": 39, "disagree": 0}, "on_each_pair's_order": {"agree": 704, "disagree": 16, "too_close_to_tell": 21}}, "LAK against r²SCAN": {"on_each_member's_sign": {"agree": 39, "disagree": 0}, "on_each_pair's_order": {"agree": 708, "disagree": 15, "too_close_to_tell": 18}, "mean_difference": 8.05, "mean_absolute_difference_as_percent_of_the_mean_size": 4.3, "mean_absolute_difference_in_changes_between_members_as_percent_of_their_mean_size": 11.1}, "HSE06 against r²SCAN": {"on_each_member's_sign": {"agree": 39, "disagree": 0}, "on_each_pair's_order": {"agree": 715, "disagree": 6, "too_close_to_tell": 20}, "mean_difference": 16.4, "mean_absolute_difference_as_percent_of_the_mean_size": 6.6, "mean_absolute_difference_in_changes_between_members_as_percent_of_their_mean_size": 8.8}}}, {"quantity": "the size of ¹¹⁵In's C_Q at the nearest metal to an H on metal at charge +1, in MHz", "methods_and_checks": ["Plane-wave PAW DFT in VASP 6.6.1, with the potentials In_d, Ga_d_GW, Zn, O and H, at 450 eV, in a periodic amorphous cell of about 72 metal atoms, made self-consistent at the one k-point (¼, ¼, ¼). Each run begins with a rough one in PBEsol, which in a charged cell gives a BRMIX warning, as it starts from neutral atoms. Every run is a single point at a structure that r²SCAN relaxed in our DFT code, in a cell that a learned potential had quenched. A defect's structure is a minimum from a search about one site. It needn't be the lowest there, nor its charge the stable one. The cell has one defect for about 100 O, and a uniform background cancels any charge. Its O are matched to the perfect film's by the least movement, which also names any vacant site, and a distance from the defect is from the nearest of that site and its H. r²SCAN and LAK are meta-GGAs, and HSE06 is a screened hybrid. A quadrupole coupling, as NMR sees it, is C_Q = eQV_zz/h, where V_zz is the largest principal value in size of the electric field gradient at the nucleus, with the atoms at rest and no spin. η is that tensor's asymmetry, from 0 to 1, and near 1 the sign of C_Q means little. Q is 2.85783 for ²H, −25.58 for ¹⁷O, 772 for ¹¹⁵In, 107 for ⁷¹Ga and 122 for ⁶⁷Zn, in mb (Pyykkö, Mol. Phys. 116, 1328, 2018), the last good to 8%. The cores are frozen, so their polarisation is left out. The atoms described are any H, any hydroxyl's O, the nearest metal to any H on metal and, where electrons are trapped, the nearby metal or pair of metals whose spheres gain most s electrons in r²SCAN. Beside an H, those must also match the metals that hold the electrons in our DFT code. If that leaves no O or no metal, the most changed one is added, which is that within 4 Å whose 1s level the defect moves most, up or down. In, Ga and Zn count as bonded to O within 2.65, 2.35 and 2.5 Å, and to H within 2.45, 2.2 and 2.25, and H to O within 1.3. Against PySCF's r²SCAN with all electrons in 11 small molecules, the gradients at In, Ga and Zn were on average 10 to 12% too small with the usual potentials, and 2 to 4% with semicore ones, which free the next s and p shells. With either they were about 4% too small at O, and 3% too large at H. In four cells of amorphous InGaZnO₄, semicore potentials raised In's by 10%, Ga's by 9% and Zn's by 4%. No value here is corrected for that. In five defects' cells with the usual potentials, a cutoff of 600 eV or four k-points moved an element's in r²SCAN by under 1% on average. No larger cell was tried, and no second code has repeated a film. Against seven measured couplings of Zn, Ga and O in crystalline oxides and hydroxides, r²SCAN's median miss was 20%, which misses our bar of 15%, LAK's 20% and HSE06's 18%. r²SCAN's were 20 to 26% too small at three Ga, 43% at the one Zn, and up to 17% too large at three O. With semicore potentials, which we tried afterwards, its median miss was 18%. We found none at In or H, or in a film."], "members": [{"member": "cell 1, site 154, In 8 (4 O and 1 H)", "r²SCAN": 144.0, "LAK": 142.0, "HSE06": 150.0}, {"member": "cell 1, site 159, In 33 (5 O and 1 H)", "r²SCAN": 79.0, "LAK": 79.0, "HSE06": 83.0}, {"member": "cell 2, site 109, In 13 (5 O and 1 H)", "r²SCAN": 188.0, "LAK": 185.0, "HSE06": 197.0}, {"member": "cell 2, site 113, In 19 (5 O and 1 H)", "r²SCAN": 340.0, "LAK": 340.0, "HSE06": 352.0}, {"member": "cell 2, site 82, In 3 (4 O and 1 H)", "note": "Its form leaves a lasting rearrangement of the film.", "r²SCAN": 282.0, "LAK": 281.0, "HSE06": 298.0}, {"member": "cell 4, site 122, In 35 (5 O and 1 H)", "r²SCAN": 337.0, "LAK": 335.0, "HSE06": 352.0}, {"member": "cell 4, site 167, In 21 (4 O and 1 H)", "r²SCAN": 152.0, "LAK": 150.0, "HSE06": 162.0}, {"member": "cell 5, site 73, In 27 (5 O and 1 H)", "r²SCAN": 121.0, "LAK": 120.0, "HSE06": 125.0}, {"member": "cell 7, site 76, In 14 (5 O and 1 H)", "r²SCAN": 325.0, "LAK": 320.0, "HSE06": 340.0}, {"member": "cell 8, site 85, In 34 (4 O and 1 H)", "r²SCAN": 167.0, "LAK": 164.0, "HSE06": 177.0}], "agreement": {"margin": 2.0, "all methods": {"on_each_member's_sign": {"agree": 10, "disagree": 0}, "on_each_pair's_order": {"agree": 44, "disagree": 0, "too_close_to_tell": 1}}, "LAK against r²SCAN": {"on_each_member's_sign": {"agree": 10, "disagree": 0}, "on_each_pair's_order": {"agree": 45, "disagree": 0}, "mean_difference": -1.9, "mean_absolute_difference_as_percent_of_the_mean_size": 0.9, "mean_absolute_difference_in_changes_between_members_as_percent_of_their_mean_size": 1.5}, "HSE06 against r²SCAN": {"on_each_member's_sign": {"agree": 10, "disagree": 0}, "on_each_pair's_order": {"agree": 44, "disagree": 0, "too_close_to_tell": 1}, "mean_difference": 10.1, "mean_absolute_difference_as_percent_of_the_mean_size": 4.7, "mean_absolute_difference_in_changes_between_members_as_percent_of_their_mean_size": 4.6}}}, {"quantity": "the size of ¹⁷O's C_Q at the most changed O within 4 Å at charge −1 (with two electrons trapped on metals), in MHz", "methods_and_checks": ["Plane-wave PAW DFT in VASP 6.6.1, with the potentials In_d, Ga_d_GW, Zn, O and H, at 450 eV, in a periodic amorphous cell of about 72 metal atoms, made self-consistent at the one k-point (¼, ¼, ¼). Each run begins with a rough one in PBEsol, which in a charged cell gives a BRMIX warning, as it starts from neutral atoms. Every run is a single point at a structure that r²SCAN relaxed in our DFT code, in a cell that a learned potential had quenched. A defect's structure is a minimum from a search about one site. It needn't be the lowest there, nor its charge the stable one. The cell has one defect for about 100 O, and a uniform background cancels any charge. Its O are matched to the perfect film's by the least movement, which also names any vacant site, and a distance from the defect is from the nearest of that site and its H. r²SCAN and LAK are meta-GGAs, and HSE06 is a screened hybrid. A quadrupole coupling, as NMR sees it, is C_Q = eQV_zz/h, where V_zz is the largest principal value in size of the electric field gradient at the nucleus, with the atoms at rest and no spin. η is that tensor's asymmetry, from 0 to 1, and near 1 the sign of C_Q means little. Q is 2.85783 for ²H, −25.58 for ¹⁷O, 772 for ¹¹⁵In, 107 for ⁷¹Ga and 122 for ⁶⁷Zn, in mb (Pyykkö, Mol. Phys. 116, 1328, 2018), the last good to 8%. The cores are frozen, so their polarisation is left out. The atoms described are any H, any hydroxyl's O, the nearest metal to any H on metal and, where electrons are trapped, the nearby metal or pair of metals whose spheres gain most s electrons in r²SCAN. Beside an H, those must also match the metals that hold the electrons in our DFT code. If that leaves no O or no metal, the most changed one is added, which is that within 4 Å whose 1s level the defect moves most, up or down. In, Ga and Zn count as bonded to O within 2.65, 2.35 and 2.5 Å, and to H within 2.45, 2.2 and 2.25, and H to O within 1.3. Against PySCF's r²SCAN with all electrons in 11 small molecules, the gradients at In, Ga and Zn were on average 10 to 12% too small with the usual potentials, and 2 to 4% with semicore ones, which free the next s and p shells. With either they were about 4% too small at O, and 3% too large at H. In four cells of amorphous InGaZnO₄, semicore potentials raised In's by 10%, Ga's by 9% and Zn's by 4%. No value here is corrected for that. In five defects' cells with the usual potentials, a cutoff of 600 eV or four k-points moved an element's in r²SCAN by under 1% on average. No larger cell was tried, and no second code has repeated a film. Against seven measured couplings of Zn, Ga and O in crystalline oxides and hydroxides, r²SCAN's median miss was 20%, which misses our bar of 15%, LAK's 20% and HSE06's 18%. r²SCAN's were 20 to 26% too small at three Ga, 43% at the one Zn, and up to 17% too large at three O. With semicore potentials, which we tried afterwards, its median miss was 18%. We found none at In or H, or in a film."], "members": [{"member": "cell 1, site 154, O 130 (In2Ga)", "note": "Its form is shallow in r²SCAN, and may ionise in a larger cell. Its form lies over another that a wider search found at its site. Its form is of a sort that in HSE06 is almost never as stable as charge +1, except in Ga-rich films with no In.", "r²SCAN": 4.62, "LAK": 4.21, "HSE06": 4.91}, {"member": "cell 1, site 154, from a later search, O 163 (In3Ga)", "note": "Its form is shallow in r²SCAN, and may ionise in a larger cell. Its form lies over another that a wider search found at its site. Its form is of a sort that in HSE06 is almost never as stable as charge +1, except in Ga-rich films with no In.", "r²SCAN": 1.64, "LAK": 1.49, "HSE06": 1.77}, {"member": "cell 1, site 157, O 110 (In2Ga)", "note": "Its form leaves a lasting rearrangement of the film. Its form lies over another that a wider search found at its site. Its form is of a sort that in HSE06 is almost never as stable as charge +1, except in Ga-rich films with no In.", "r²SCAN": 4.97, "LAK": 4.59, "HSE06": 5.21}, {"member": "cell 1, site 157, from a later search, O 110 (In2Ga)", "note": "Its form leaves a lasting rearrangement of the film. Its form is of a sort that in HSE06 is almost never as stable as charge +1, except in Ga-rich films with no In.", "r²SCAN": 4.93, "LAK": 4.56, "HSE06": 5.18}, {"member": "cell 1, site 159, O 93 (In2Ga)", "note": "Its form is of a sort that in HSE06 is almost never as stable as charge +1, except in Ga-rich films with no In.", "r²SCAN": 2.6, "LAK": 2.32, "HSE06": 2.84}, {"member": "cell 2, site 109, O 119 (In3Zn)", "note": "Its form is shallow in r²SCAN, and may ionise in a larger cell. Its form leaves a lasting rearrangement of the film. Its form is of a sort that in HSE06 is almost never as stable as charge +1, except in Ga-rich films with no In.", "r²SCAN": 3.24, "LAK": 2.94, "HSE06": 3.46}, {"member": "cell 2, site 113, O 146 (In3Ga)", "note": "Its form is shallow in r²SCAN, and may ionise in a larger cell. Its form lies over another that a wider search found at its site. Its form is of a sort that in HSE06 is almost never as stable as charge +1, except in Ga-rich films with no In.", "r²SCAN": 2.46, "LAK": 2.5, "HSE06": 2.88}, {"member": "cell 2, site 113, from a later search, O 99 (In2GaZn)", "note": "Its form is of a sort that in HSE06 is almost never as stable as charge +1, except in Ga-rich films with no In.", "r²SCAN": 2.98, "LAK": 2.83, "HSE06": 3.11}, {"member": "cell 2, site 82, O 172 (In5)", "note": "Its form is shallow in r²SCAN, and may ionise in a larger cell. Its form is of a sort that in HSE06 is almost never as stable as charge +1, except in Ga-rich films with no In.", "r²SCAN": 2.95, "LAK": 2.91, "HSE06": 3.21}, {"member": "cell 3, site 118, O 125 (InGaZn)", "note": "Its form is shallow in r²SCAN, and may ionise in a larger cell. Its form is of a sort that in HSE06 is almost never as stable as charge +1, except in Ga-rich films with no In.", "r²SCAN": 4.14, "LAK": 3.87, "HSE06": 4.32}, {"member": "cell 3, site 129, O 128 (In3Zn)", "note": "Its form is shallow in r²SCAN, and may ionise in a larger cell. Its form lies over another that a wider search found at its site. Its form is of a sort that in HSE06 is almost never as stable as charge +1, except in Ga-rich films with no In.", "r²SCAN": 2.45, "LAK": 2.32, "HSE06": 2.62}, {"member": "cell 3, site 129, from a later search, O 109 (In2GaZn)", "note": "Its form is shallow in r²SCAN, and may ionise in a larger cell. Its form is of a sort that in HSE06 is almost never as stable as charge +1, except in Ga-rich films with no In.", "r²SCAN": 3.02, "LAK": 2.9, "HSE06": 3.11}, {"member": "cell 3, site 141, O 96 (InGa2)", "note": "Its form is shallow in r²SCAN, and may ionise in a larger cell. Its form leaves a lasting rearrangement of the film. Its form is of a sort that in HSE06 is almost never as stable as charge +1, except in Ga-rich films with no In.", "r²SCAN": 5.42, "LAK": 5.11, "HSE06": 5.6}, {"member": "cell 4, site 167, O 160 (In3Zn)", "note": "Its form is shallow in r²SCAN, and may ionise in a larger cell. Its form is of a sort that in HSE06 is almost never as stable as charge +1, except in Ga-rich films with no In.", "r²SCAN": 2.89, "LAK": 2.77, "HSE06": 3.1}, {"member": "cell 4, site 78, O 148 (In2GaZn)", "note": "Its form is shallow in r²SCAN, and may ionise in a larger cell. Its form leaves a lasting rearrangement of the film. Its form is of a sort that in HSE06 is almost never as stable as charge +1, except in Ga-rich films with no In.", "r²SCAN": 3.37, "LAK": 3.19, "HSE06": 3.5}, {"member": "cell 5, site 109, O 165 (In2Ga2)", "note": "Its form is of a sort that in HSE06 is almost never as stable as charge +1, except in Ga-rich films with no In.", "r²SCAN": 2.78, "LAK": 2.65, "HSE06": 2.89}, {"member": "cell 5, site 117, O 113 (In2Ga)", "note": "Its form is shallow in r²SCAN, and may ionise in a larger cell. Its form lies over another that a wider search found at its site. Its form is of a sort that in HSE06 is almost never as stable as charge +1, except in Ga-rich films with no In.", "r²SCAN": 3.5, "LAK": 3.21, "HSE06": 3.68}, {"member": "cell 5, site 73, O 76 (In3)", "note": "Its form is shallow in r²SCAN, and may ionise in a larger cell. Its form lies over another that a wider search found at its site. Its form is of a sort that in HSE06 is almost never as stable as charge +1, except in Ga-rich films with no In.", "r²SCAN": 5.84, "LAK": 5.41, "HSE06": 6.11}, {"member": "cell 5, site 73, from a later search, O 124 (In3)", "note": "Its form is shallow in r²SCAN, and may ionise in a larger cell. Its form is of a sort that in HSE06 is almost never as stable as charge +1, except in Ga-rich films with no In.", "r²SCAN": 4.84, "LAK": 4.57, "HSE06": 5.12}, {"member": "cell 6, site 108, O 93 (InGaZn)", "note": "Its form is shallow in r²SCAN, and may ionise in a larger cell. Its form lies over another that a wider search found at its site. Its form is of a sort that in HSE06 is almost never as stable as charge +1, except in Ga-rich films with no In.", "r²SCAN": 4.48, "LAK": 4.29, "HSE06": 4.65}, {"member": "cell 6, site 118, O 73 (InGa2Zn)", "note": "Its form is of a sort that in HSE06 is almost never as stable as charge +1, except in Ga-rich films with no In.", "r²SCAN": 2.53, "LAK": 2.37, "HSE06": 2.69}, {"member": "cell 6, site 150, O 86 (In2Zn2)", "note": "Its form lies over another that a wider search found at its site. Its form is of a sort that in HSE06 is almost never as stable as charge +1, except in Ga-rich films with no In.", "r²SCAN": 3.12, "LAK": 2.94, "HSE06": 3.28}, {"member": "cell 7, site 111, O 141 (In2Ga)", "note": "Its form is shallow in r²SCAN, and may ionise in a larger cell. Its form is of a sort that in HSE06 is almost never as stable as charge +1, except in Ga-rich films with no In.", "r²SCAN": 3.69, "LAK": 3.53, "HSE06": 3.99}, {"member": "cell 7, site 76, O 88 (In3)", "note": "Its form is of a sort that in HSE06 is almost never as stable as charge +1, except in Ga-rich films with no In.", "r²SCAN": 3.59, "LAK": 3.29, "HSE06": 3.81}, {"member": "cell 7, site 80, O 126 (In2Ga)", "note": "Its form is shallow in r²SCAN, and may ionise in a larger cell. Its form leaves a lasting rearrangement of the film. Its form lies over another that a wider search found at its site. Its form is of a sort that in HSE06 is almost never as stable as charge +1, except in Ga-rich films with no In.", "r²SCAN": 5.59, "LAK": 5.2, "HSE06": 5.83}, {"member": "cell 7, site 80, from a later search, O 126 (In2Ga)", "note": "Its form leaves a lasting rearrangement of the film. Its form is of a sort that in HSE06 is almost never as stable as charge +1, except in Ga-rich films with no In.", "r²SCAN": 6.78, "LAK": 6.58, "HSE06": 7.03}, {"member": "cell 8, site 107, O 115 (InGaZn)", "note": "Its form is shallow in r²SCAN, and may ionise in a larger cell. Its form lies over another that a wider search found at its site. Its form is of a sort that in HSE06 is almost never as stable as charge +1, except in Ga-rich films with no In.", "r²SCAN": 3.55, "LAK": 3.31, "HSE06": 3.67}, {"member": "cell 8, site 107, from a later search, O 104 (In3)", "note": "Its form is shallow in r²SCAN, and may ionise in a larger cell. Its form is of a sort that in HSE06 is almost never as stable as charge +1, except in Ga-rich films with no In.", "r²SCAN": 5.78, "LAK": 5.3, "HSE06": 6.08}, {"member": "cell 8, site 126, O 141 (In2Zn2)", "note": "Its form is shallow in r²SCAN, and may ionise in a larger cell. Its form leaves a lasting rearrangement of the film. Its form lies over another that a wider search found at its site. Its form is of a sort that in HSE06 is almost never as stable as charge +1, except in Ga-rich films with no In.", "r²SCAN": 3.37, "LAK": 3.19, "HSE06": 3.47}, {"member": "cell 8, site 126, from a later search, O 80 (InGa2Zn)", "note": "Its form leaves a lasting rearrangement of the film. Its form is of a sort that in HSE06 is almost never as stable as charge +1, except in Ga-rich films with no In.", "r²SCAN": 2.03, "LAK": 1.87, "HSE06": 2.23}, {"member": "cell 8, site 85, O 97 (InGaZn)", "note": "Its form is shallow in r²SCAN, and may ionise in a larger cell. Its form lies over another that a wider search found at its site. Its form is of a sort that in HSE06 is almost never as stable as charge +1, except in Ga-rich films with no In.", "r²SCAN": 5.65, "LAK": 5.44, "HSE06": 6.28}, {"member": "cell 8, site 85, from a later search, O 97 (InGaZn)", "note": "Its form is shallow in r²SCAN, and may ionise in a larger cell. Its form lies over another that a wider search found at its site. Its form is of a sort that in HSE06 is almost never as stable as charge +1, except in Ga-rich films with no In.", "r²SCAN": 5.78, "LAK": 5.44, "HSE06": 5.96}], "agreement": {"margin": 0.02, "all methods": {"on_each_member's_sign": {"agree": 32, "disagree": 0}, "on_each_pair's_order": {"agree": 470, "disagree": 11, "too_close_to_tell": 15}}, "LAK against r²SCAN": {"on_each_member's_sign": {"agree": 32, "disagree": 0}, "on_each_pair's_order": {"agree": 476, "disagree": 8, "too_close_to_tell": 12}, "mean_difference": -0.234, "mean_absolute_difference_as_percent_of_the_mean_size": 6.1, "mean_absolute_difference_in_changes_between_members_as_percent_of_their_mean_size": 8.8}, "HSE06 against r²SCAN": {"on_each_member's_sign": {"agree": 32, "disagree": 0}, "on_each_pair's_order": {"agree": 480, "disagree": 7, "too_close_to_tell": 9}, "mean_difference": 0.219, "mean_absolute_difference_as_percent_of_the_mean_size": 5.6, "mean_absolute_difference_in_changes_between_members_as_percent_of_their_mean_size": 6.8}}}, {"quantity": "the size of ¹⁷O's C_Q at the most changed O within 4 Å at charge +1, in MHz", "methods_and_checks": ["Plane-wave PAW DFT in VASP 6.6.1, with the potentials In_d, Ga_d_GW, Zn, O and H, at 450 eV, in a periodic amorphous cell of about 72 metal atoms, made self-consistent at the one k-point (¼, ¼, ¼). Each run begins with a rough one in PBEsol, which in a charged cell gives a BRMIX warning, as it starts from neutral atoms. Every run is a single point at a structure that r²SCAN relaxed in our DFT code, in a cell that a learned potential had quenched. A defect's structure is a minimum from a search about one site. It needn't be the lowest there, nor its charge the stable one. The cell has one defect for about 100 O, and a uniform background cancels any charge. Its O are matched to the perfect film's by the least movement, which also names any vacant site, and a distance from the defect is from the nearest of that site and its H. r²SCAN and LAK are meta-GGAs, and HSE06 is a screened hybrid. A quadrupole coupling, as NMR sees it, is C_Q = eQV_zz/h, where V_zz is the largest principal value in size of the electric field gradient at the nucleus, with the atoms at rest and no spin. η is that tensor's asymmetry, from 0 to 1, and near 1 the sign of C_Q means little. Q is 2.85783 for ²H, −25.58 for ¹⁷O, 772 for ¹¹⁵In, 107 for ⁷¹Ga and 122 for ⁶⁷Zn, in mb (Pyykkö, Mol. Phys. 116, 1328, 2018), the last good to 8%. The cores are frozen, so their polarisation is left out. The atoms described are any H, any hydroxyl's O, the nearest metal to any H on metal and, where electrons are trapped, the nearby metal or pair of metals whose spheres gain most s electrons in r²SCAN. Beside an H, those must also match the metals that hold the electrons in our DFT code. If that leaves no O or no metal, the most changed one is added, which is that within 4 Å whose 1s level the defect moves most, up or down. In, Ga and Zn count as bonded to O within 2.65, 2.35 and 2.5 Å, and to H within 2.45, 2.2 and 2.25, and H to O within 1.3. Against PySCF's r²SCAN with all electrons in 11 small molecules, the gradients at In, Ga and Zn were on average 10 to 12% too small with the usual potentials, and 2 to 4% with semicore ones, which free the next s and p shells. With either they were about 4% too small at O, and 3% too large at H. In four cells of amorphous InGaZnO₄, semicore potentials raised In's by 10%, Ga's by 9% and Zn's by 4%. No value here is corrected for that. In five defects' cells with the usual potentials, a cutoff of 600 eV or four k-points moved an element's in r²SCAN by under 1% on average. No larger cell was tried, and no second code has repeated a film. Against seven measured couplings of Zn, Ga and O in crystalline oxides and hydroxides, r²SCAN's median miss was 20%, which misses our bar of 15%, LAK's 20% and HSE06's 18%. r²SCAN's were 20 to 26% too small at three Ga, 43% at the one Zn, and up to 17% too large at three O. With semicore potentials, which we tried afterwards, its median miss was 18%. We found none at In or H, or in a film."], "members": [{"member": "cell 1, site 154, O 142 (In2Ga)", "r²SCAN": 5.8, "LAK": 5.41, "HSE06": 6.04}, {"member": "cell 1, site 157, O 133 (InGa2Zn)", "r²SCAN": 0.93, "LAK": 0.92, "HSE06": 1.0}, {"member": "cell 1, site 159, O 92 (Ga3)", "r²SCAN": 4.85, "LAK": 4.6, "HSE06": 4.98}, {"member": "cell 2, site 109, O 152 (InGa2)", "r²SCAN": 4.77, "LAK": 4.56, "HSE06": 4.96}, {"member": "cell 2, site 113, O 90 (Ga3)", "r²SCAN": 5.61, "LAK": 5.34, "HSE06": 5.75}, {"member": "cell 2, site 82, O 153 (In2Ga2)", "note": "Its form leaves a lasting rearrangement of the film.", "r²SCAN": 1.59, "LAK": 1.48, "HSE06": 1.66}, {"member": "cell 3, site 118, O 170 (InGa2Zn)", "note": "Its form leaves a lasting rearrangement of the film.", "r²SCAN": 2.32, "LAK": 2.29, "HSE06": 2.4}, {"member": "cell 3, site 129, O 130 (In3Ga)", "note": "Its form leaves a lasting rearrangement of the film.", "r²SCAN": 2.33, "LAK": 2.21, "HSE06": 2.42}, {"member": "cell 3, site 141, O 145 (InGa2Zn)", "r²SCAN": 3.21, "LAK": 3.07, "HSE06": 3.35}, {"member": "cell 4, site 122, O 126 (InGa2)", "r²SCAN": 3.87, "LAK": 3.58, "HSE06": 4.09}, {"member": "cell 4, site 167, O 94 (In2Ga)", "r²SCAN": 5.07, "LAK": 4.71, "HSE06": 5.28}, {"member": "cell 4, site 78, O 77 (In2Zn)", "r²SCAN": 4.31, "LAK": 4.01, "HSE06": 4.47}, {"member": "cell 5, site 109, O 146 (In2Ga2)", "r²SCAN": 2.95, "LAK": 2.83, "HSE06": 3.01}, {"member": "cell 5, site 117, O 76 (In4)", "r²SCAN": 2.78, "LAK": 2.55, "HSE06": 2.98}, {"member": "cell 5, site 73, O 141 (Ga3)", "r²SCAN": 5.19, "LAK": 4.85, "HSE06": 5.34}, {"member": "cell 6, site 108, O 128 (InGa2)", "r²SCAN": 5.29, "LAK": 4.94, "HSE06": 5.49}, {"member": "cell 6, site 118, O 156 (InGaZn)", "r²SCAN": 5.07, "LAK": 4.62, "HSE06": 5.34}, {"member": "cell 6, site 150, O 94 (In3Ga)", "r²SCAN": 2.07, "LAK": 1.93, "HSE06": 2.21}, {"member": "cell 7, site 111, O 155 (In3Ga)", "r²SCAN": 3.16, "LAK": 2.94, "HSE06": 3.3}, {"member": "cell 7, site 76, O 106 (In3Ga)", "r²SCAN": 2.37, "LAK": 2.37, "HSE06": 2.31}, {"member": "cell 7, site 80, O 84 (In2Ga2)", "note": "Its form lies over another that a wider search found at its site."}, {"member": "cell 8, site 107, O 87 (In2Ga2)", "note": "Its form leaves a lasting rearrangement of the film.", "r²SCAN": 3.01, "LAK": 2.83, "HSE06": 3.15}, {"member": "cell 8, site 126, O 135 (In2GaZn)", "note": "Its form lies over another that a wider search found at its site.", "r²SCAN": 2.65, "LAK": 2.49, "HSE06": 2.76}, {"member": "cell 8, site 126, from a later search, O 135 (In2GaZn)", "note": "Its form leaves a lasting rearrangement of the film.", "r²SCAN": 1.86, "LAK": 1.82, "HSE06": 1.84}, {"member": "cell 8, site 85, O 101 (In3Ga)", "r²SCAN": 2.41, "LAK": 2.34, "HSE06": 2.44}]}, {"quantity": "the size of ⁷¹Ga's C_Q at the nearest metal to an H on metal at charge −1 (with two electrons trapped on metals), in MHz", "methods_and_checks": ["Plane-wave PAW DFT in VASP 6.6.1, with the potentials In_d, Ga_d_GW, Zn, O and H, at 450 eV, in a periodic amorphous cell of about 72 metal atoms, made self-consistent at the one k-point (¼, ¼, ¼). Each run begins with a rough one in PBEsol, which in a charged cell gives a BRMIX warning, as it starts from neutral atoms. Every run is a single point at a structure that r²SCAN relaxed in our DFT code, in a cell that a learned potential had quenched. A defect's structure is a minimum from a search about one site. It needn't be the lowest there, nor its charge the stable one. The cell has one defect for about 100 O, and a uniform background cancels any charge. Its O are matched to the perfect film's by the least movement, which also names any vacant site, and a distance from the defect is from the nearest of that site and its H. r²SCAN and LAK are meta-GGAs, and HSE06 is a screened hybrid. A quadrupole coupling, as NMR sees it, is C_Q = eQV_zz/h, where V_zz is the largest principal value in size of the electric field gradient at the nucleus, with the atoms at rest and no spin. η is that tensor's asymmetry, from 0 to 1, and near 1 the sign of C_Q means little. Q is 2.85783 for ²H, −25.58 for ¹⁷O, 772 for ¹¹⁵In, 107 for ⁷¹Ga and 122 for ⁶⁷Zn, in mb (Pyykkö, Mol. Phys. 116, 1328, 2018), the last good to 8%. The cores are frozen, so their polarisation is left out. The atoms described are any H, any hydroxyl's O, the nearest metal to any H on metal and, where electrons are trapped, the nearby metal or pair of metals whose spheres gain most s electrons in r²SCAN. Beside an H, those must also match the metals that hold the electrons in our DFT code. If that leaves no O or no metal, the most changed one is added, which is that within 4 Å whose 1s level the defect moves most, up or down. In, Ga and Zn count as bonded to O within 2.65, 2.35 and 2.5 Å, and to H within 2.45, 2.2 and 2.25, and H to O within 1.3. Against PySCF's r²SCAN with all electrons in 11 small molecules, the gradients at In, Ga and Zn were on average 10 to 12% too small with the usual potentials, and 2 to 4% with semicore ones, which free the next s and p shells. With either they were about 4% too small at O, and 3% too large at H. In four cells of amorphous InGaZnO₄, semicore potentials raised In's by 10%, Ga's by 9% and Zn's by 4%. No value here is corrected for that. In five defects' cells with the usual potentials, a cutoff of 600 eV or four k-points moved an element's in r²SCAN by under 1% on average. No larger cell was tried, and no second code has repeated a film. Against seven measured couplings of Zn, Ga and O in crystalline oxides and hydroxides, r²SCAN's median miss was 20%, which misses our bar of 15%, LAK's 20% and HSE06's 18%. r²SCAN's were 20 to 26% too small at three Ga, 43% at the one Zn, and up to 17% too large at three O. With semicore potentials, which we tried afterwards, its median miss was 18%. We found none at In or H, or in a film."], "members": [{"member": "cell 1, site 154, from a later search, Ga 50 (3 O and 1 H)", "note": "Its form is shallow in r²SCAN, and may ionise in a larger cell. Its form lies over another that a wider search found at its site. Its form is of a sort that in HSE06 is almost never as stable as charge +1, except in Ga-rich films with no In.", "r²SCAN": 19.8, "LAK": 19.8, "HSE06": 20.5}, {"member": "cell 1, site 159, Ga 41 (4 O and 1 H)", "note": "Its form is of a sort that in HSE06 is almost never as stable as charge +1, except in Ga-rich films with no In.", "r²SCAN": 10.3, "LAK": 10.1, "HSE06": 11.0}, {"member": "cell 2, site 113, Ga 48 (4 O and 1 H)", "note": "Its form is shallow in r²SCAN, and may ionise in a larger cell. Its form lies over another that a wider search found at its site. Its form is of a sort that in HSE06 is almost never as stable as charge +1, except in Ga-rich films with no In.", "r²SCAN": 17.9, "LAK": 18.0, "HSE06": 18.3}, {"member": "cell 3, site 118, Ga 57 (4 O and 1 H)", "note": "Its form is shallow in r²SCAN, and may ionise in a larger cell. Its form is of a sort that in HSE06 is almost never as stable as charge +1, except in Ga-rich films with no In.", "r²SCAN": 32.1, "LAK": 32.5, "HSE06": 33.1}, {"member": "cell 3, site 129, Ga 56 (3 O and 1 H)", "note": "Its form is shallow in r²SCAN, and may ionise in a larger cell. Its form lies over another that a wider search found at its site. Its form is of a sort that in HSE06 is almost never as stable as charge +1, except in Ga-rich films with no In.", "r²SCAN": 26.4, "LAK": 26.5, "HSE06": 27.3}, {"member": "cell 3, site 129, from a later search, Ga 47 (4 O and 1 H)", "note": "Its form is shallow in r²SCAN, and may ionise in a larger cell. Its form is of a sort that in HSE06 is almost never as stable as charge +1, except in Ga-rich films with no In.", "r²SCAN": 10.2, "LAK": 10.1, "HSE06": 10.6}, {"member": "cell 3, site 141, Ga 53 (4 O and 1 H)", "note": "Its form is shallow in r²SCAN, and may ionise in a larger cell. Its form leaves a lasting rearrangement of the film. Its form is of a sort that in HSE06 is almost never as stable as charge +1, except in Ga-rich films with no In.", "r²SCAN": 21.2, "LAK": 21.3, "HSE06": 22.1}, {"member": "cell 4, site 78, Ga 53 (4 O and 1 H)", "note": "Its form is shallow in r²SCAN, and may ionise in a larger cell. Its form leaves a lasting rearrangement of the film. Its form is of a sort that in HSE06 is almost never as stable as charge +1, except in Ga-rich films with no In.", "r²SCAN": 21.7, "LAK": 22.1, "HSE06": 22.6}, {"member": "cell 5, site 117, Ga 47 (4 O and 1 H)", "note": "Its form is shallow in r²SCAN, and may ionise in a larger cell. Its form lies over another that a wider search found at its site. Its form is of a sort that in HSE06 is almost never as stable as charge +1, except in Ga-rich films with no In.", "r²SCAN": 24.1, "LAK": 24.4, "HSE06": 24.8}, {"member": "cell 6, site 108, Ga 41 (3 O and 1 H)", "note": "Its form is shallow in r²SCAN, and may ionise in a larger cell. Its form lies over another that a wider search found at its site. Its form is of a sort that in HSE06 is almost never as stable as charge +1, except in Ga-rich films with no In.", "r²SCAN": 16.9, "LAK": 17.0, "HSE06": 17.5}, {"member": "cell 6, site 118, Ga 54 (3 O and 1 H)", "note": "Its form is of a sort that in HSE06 is almost never as stable as charge +1, except in Ga-rich films with no In.", "r²SCAN": 14.8, "LAK": 14.8, "HSE06": 15.2}, {"member": "cell 6, site 150, Ga 59 (3 O and 1 H)", "note": "Its form lies over another that a wider search found at its site. Its form is of a sort that in HSE06 is almost never as stable as charge +1, except in Ga-rich films with no In.", "r²SCAN": 19.9, "LAK": 19.9, "HSE06": 20.3}, {"member": "cell 7, site 111, Ga 38 (4 O and 1 H)", "note": "Its form is shallow in r²SCAN, and may ionise in a larger cell. Its form is of a sort that in HSE06 is almost never as stable as charge +1, except in Ga-rich films with no In.", "r²SCAN": 27.7, "LAK": 27.9, "HSE06": 28.4}, {"member": "cell 7, site 80, Ga 54 (3 O and 1 H)", "note": "Its form is shallow in r²SCAN, and may ionise in a larger cell. Its form leaves a lasting rearrangement of the film. Its form lies over another that a wider search found at its site. Its form is of a sort that in HSE06 is almost never as stable as charge +1, except in Ga-rich films with no In.", "r²SCAN": 23.3, "LAK": 23.3, "HSE06": 24.7}, {"member": "cell 8, site 126, from a later search, Ga 56 (3 O and 1 H)", "note": "Its form leaves a lasting rearrangement of the film. Its form is of a sort that in HSE06 is almost never as stable as charge +1, except in Ga-rich films with no In.", "r²SCAN": 37.8, "LAK": 37.8, "HSE06": 38.5}], "agreement": {"margin": 0.2, "all methods": {"on_each_member's_sign": {"agree": 15, "disagree": 0}, "on_each_pair's_order": {"agree": 102, "disagree": 0, "too_close_to_tell": 3}}, "LAK against r²SCAN": {"on_each_member's_sign": {"agree": 15, "disagree": 0}, "on_each_pair's_order": {"agree": 103, "disagree": 0, "too_close_to_tell": 2}, "mean_difference": 0.0933, "mean_absolute_difference_as_percent_of_the_mean_size": 0.6, "mean_absolute_difference_in_changes_between_members_as_percent_of_their_mean_size": 2.2}, "HSE06 against r²SCAN": {"on_each_member's_sign": {"agree": 15, "disagree": 0}, "on_each_pair's_order": {"agree": 102, "disagree": 0, "too_close_to_tell": 3}, "mean_difference": 0.72, "mean_absolute_difference_as_percent_of_the_mean_size": 3.3, "mean_absolute_difference_in_changes_between_members_as_percent_of_their_mean_size": 3.5}}}, {"quantity": "the size of ⁷¹Ga's C_Q at the nearest metal to an H on metal at charge +1, in MHz", "methods_and_checks": ["Plane-wave PAW DFT in VASP 6.6.1, with the potentials In_d, Ga_d_GW, Zn, O and H, at 450 eV, in a periodic amorphous cell of about 72 metal atoms, made self-consistent at the one k-point (¼, ¼, ¼). Each run begins with a rough one in PBEsol, which in a charged cell gives a BRMIX warning, as it starts from neutral atoms. Every run is a single point at a structure that r²SCAN relaxed in our DFT code, in a cell that a learned potential had quenched. A defect's structure is a minimum from a search about one site. It needn't be the lowest there, nor its charge the stable one. The cell has one defect for about 100 O, and a uniform background cancels any charge. Its O are matched to the perfect film's by the least movement, which also names any vacant site, and a distance from the defect is from the nearest of that site and its H. r²SCAN and LAK are meta-GGAs, and HSE06 is a screened hybrid. A quadrupole coupling, as NMR sees it, is C_Q = eQV_zz/h, where V_zz is the largest principal value in size of the electric field gradient at the nucleus, with the atoms at rest and no spin. η is that tensor's asymmetry, from 0 to 1, and near 1 the sign of C_Q means little. Q is 2.85783 for ²H, −25.58 for ¹⁷O, 772 for ¹¹⁵In, 107 for ⁷¹Ga and 122 for ⁶⁷Zn, in mb (Pyykkö, Mol. Phys. 116, 1328, 2018), the last good to 8%. The cores are frozen, so their polarisation is left out. The atoms described are any H, any hydroxyl's O, the nearest metal to any H on metal and, where electrons are trapped, the nearby metal or pair of metals whose spheres gain most s electrons in r²SCAN. Beside an H, those must also match the metals that hold the electrons in our DFT code. If that leaves no O or no metal, the most changed one is added, which is that within 4 Å whose 1s level the defect moves most, up or down. In, Ga and Zn count as bonded to O within 2.65, 2.35 and 2.5 Å, and to H within 2.45, 2.2 and 2.25, and H to O within 1.3. Against PySCF's r²SCAN with all electrons in 11 small molecules, the gradients at In, Ga and Zn were on average 10 to 12% too small with the usual potentials, and 2 to 4% with semicore ones, which free the next s and p shells. With either they were about 4% too small at O, and 3% too large at H. In four cells of amorphous InGaZnO₄, semicore potentials raised In's by 10%, Ga's by 9% and Zn's by 4%. No value here is corrected for that. In five defects' cells with the usual potentials, a cutoff of 600 eV or four k-points moved an element's in r²SCAN by under 1% on average. No larger cell was tried, and no second code has repeated a film. Against seven measured couplings of Zn, Ga and O in crystalline oxides and hydroxides, r²SCAN's median miss was 20%, which misses our bar of 15%, LAK's 20% and HSE06's 18%. r²SCAN's were 20 to 26% too small at three Ga, 43% at the one Zn, and up to 17% too large at three O. With semicore potentials, which we tried afterwards, its median miss was 18%. We found none at In or H, or in a film."], "members": [{"member": "cell 1, site 157, Ga 48 (3 O and 1 H)", "r²SCAN": 22.3, "LAK": 22.2, "HSE06": 23.0}, {"member": "cell 3, site 118, Ga 59 (4 O and 1 H)", "note": "Its form leaves a lasting rearrangement of the film.", "r²SCAN": 12.3, "LAK": 12.2, "HSE06": 12.8}, {"member": "cell 3, site 129, Ga 56 (3 O and 1 H)", "note": "Its form leaves a lasting rearrangement of the film.", "r²SCAN": 20.9, "LAK": 20.7, "HSE06": 21.8}, {"member": "cell 3, site 141, Ga 53 (3 O and 1 H)", "r²SCAN": 17.5, "LAK": 17.6, "HSE06": 18.1}, {"member": "cell 4, site 78, Ga 53 (4 O and 1 H)", "r²SCAN": 9.5, "LAK": 9.7, "HSE06": 9.9}, {"member": "cell 5, site 109, Ga 39 (3 O and 1 H)", "r²SCAN": 11.2, "LAK": 11.2, "HSE06": 11.8}, {"member": "cell 5, site 117, Ga 47 (4 O and 1 H)", "r²SCAN": 29.4, "LAK": 29.7, "HSE06": 30.4}, {"member": "cell 6, site 108, Ga 58 (3 O and 1 H)", "r²SCAN": 24.6, "LAK": 24.4, "HSE06": 25.1}, {"member": "cell 6, site 118, Ga 54 (3 O and 1 H)", "r²SCAN": 15.9, "LAK": 15.8, "HSE06": 16.4}, {"member": "cell 7, site 111, Ga 38 (4 O and 1 H)", "r²SCAN": 13.8, "LAK": 13.9, "HSE06": 14.0}, {"member": "cell 7, site 80, Ga 46 (3 O and 1 H)", "note": "Its form lies over another that a wider search found at its site."}, {"member": "cell 8, site 126, Ga 50 (4 O and 1 H)", "note": "Its form lies over another that a wider search found at its site.", "r²SCAN": 9.1, "LAK": 9.1, "HSE06": 9.7}, {"member": "cell 8, site 126, from a later search, Ga 50 (4 O and 1 H)", "note": "Its form leaves a lasting rearrangement of the film.", "r²SCAN": 13.0, "LAK": 13.0, "HSE06": 13.3}]}, {"quantity": "the size of ⁶⁷Zn's C_Q at a metal with a share of the trapped electrons at charge −1 (with two electrons trapped on metals), in MHz", "methods_and_checks": ["Plane-wave PAW DFT in VASP 6.6.1, with the potentials In_d, Ga_d_GW, Zn, O and H, at 450 eV, in a periodic amorphous cell of about 72 metal atoms, made self-consistent at the one k-point (¼, ¼, ¼). Each run begins with a rough one in PBEsol, which in a charged cell gives a BRMIX warning, as it starts from neutral atoms. Every run is a single point at a structure that r²SCAN relaxed in our DFT code, in a cell that a learned potential had quenched. A defect's structure is a minimum from a search about one site. It needn't be the lowest there, nor its charge the stable one. The cell has one defect for about 100 O, and a uniform background cancels any charge. Its O are matched to the perfect film's by the least movement, which also names any vacant site, and a distance from the defect is from the nearest of that site and its H. r²SCAN and LAK are meta-GGAs, and HSE06 is a screened hybrid. A quadrupole coupling, as NMR sees it, is C_Q = eQV_zz/h, where V_zz is the largest principal value in size of the electric field gradient at the nucleus, with the atoms at rest and no spin. η is that tensor's asymmetry, from 0 to 1, and near 1 the sign of C_Q means little. Q is 2.85783 for ²H, −25.58 for ¹⁷O, 772 for ¹¹⁵In, 107 for ⁷¹Ga and 122 for ⁶⁷Zn, in mb (Pyykkö, Mol. Phys. 116, 1328, 2018), the last good to 8%. The cores are frozen, so their polarisation is left out. The atoms described are any H, any hydroxyl's O, the nearest metal to any H on metal and, where electrons are trapped, the nearby metal or pair of metals whose spheres gain most s electrons in r²SCAN. Beside an H, those must also match the metals that hold the electrons in our DFT code. If that leaves no O or no metal, the most changed one is added, which is that within 4 Å whose 1s level the defect moves most, up or down. In, Ga and Zn count as bonded to O within 2.65, 2.35 and 2.5 Å, and to H within 2.45, 2.2 and 2.25, and H to O within 1.3. Against PySCF's r²SCAN with all electrons in 11 small molecules, the gradients at In, Ga and Zn were on average 10 to 12% too small with the usual potentials, and 2 to 4% with semicore ones, which free the next s and p shells. With either they were about 4% too small at O, and 3% too large at H. In four cells of amorphous InGaZnO₄, semicore potentials raised In's by 10%, Ga's by 9% and Zn's by 4%. No value here is corrected for that. In five defects' cells with the usual potentials, a cutoff of 600 eV or four k-points moved an element's in r²SCAN by under 1% on average. No larger cell was tried, and no second code has repeated a film. Against seven measured couplings of Zn, Ga and O in crystalline oxides and hydroxides, r²SCAN's median miss was 20%, which misses our bar of 15%, LAK's 20% and HSE06's 18%. r²SCAN's were 20 to 26% too small at three Ga, 43% at the one Zn, and up to 17% too large at three O. With semicore potentials, which we tried afterwards, its median miss was 18%. We found none at In or H, or in a film."], "members": [{"member": "cell 3, site 129, from a later search, Zn 68 (3 O)", "note": "Its form is shallow in r²SCAN, and may ionise in a larger cell. Its form is of a sort that in HSE06 is almost never as stable as charge +1, except in Ga-rich films with no In.", "r²SCAN": 26.1, "LAK": 27.2, "HSE06": 27.9}, {"member": "cell 6, site 118, Zn 60 (3 O)", "note": "Its form is of a sort that in HSE06 is almost never as stable as charge +1, except in Ga-rich films with no In.", "r²SCAN": 27.4, "LAK": 28.1, "HSE06": 28.5}], "agreement": {"margin": 0.2, "all methods": {"on_each_member's_sign": {"agree": 2, "disagree": 0}, "on_each_pair's_order": {"agree": 1, "disagree": 0}}, "LAK against r²SCAN": {"on_each_member's_sign": {"agree": 2, "disagree": 0}, "on_each_pair's_order": {"agree": 1, "disagree": 0}, "mean_difference": 0.9, "mean_absolute_difference_as_percent_of_the_mean_size": 3.4, "mean_absolute_difference_in_changes_between_members_as_percent_of_their_mean_size": 30.8}, "HSE06 against r²SCAN": {"on_each_member's_sign": {"agree": 2, "disagree": 0}, "on_each_pair's_order": {"agree": 1, "disagree": 0}, "mean_difference": 1.45, "mean_absolute_difference_as_percent_of_the_mean_size": 5.4, "mean_absolute_difference_in_changes_between_members_as_percent_of_their_mean_size": 53.8}}}, {"quantity": "the size of ⁶⁷Zn's C_Q at the nearest metal to an H on metal at charge −1 (with two electrons trapped on metals), in MHz", "methods_and_checks": ["Plane-wave PAW DFT in VASP 6.6.1, with the potentials In_d, Ga_d_GW, Zn, O and H, at 450 eV, in a periodic amorphous cell of about 72 metal atoms, made self-consistent at the one k-point (¼, ¼, ¼). Each run begins with a rough one in PBEsol, which in a charged cell gives a BRMIX warning, as it starts from neutral atoms. Every run is a single point at a structure that r²SCAN relaxed in our DFT code, in a cell that a learned potential had quenched. A defect's structure is a minimum from a search about one site. It needn't be the lowest there, nor its charge the stable one. The cell has one defect for about 100 O, and a uniform background cancels any charge. Its O are matched to the perfect film's by the least movement, which also names any vacant site, and a distance from the defect is from the nearest of that site and its H. r²SCAN and LAK are meta-GGAs, and HSE06 is a screened hybrid. A quadrupole coupling, as NMR sees it, is C_Q = eQV_zz/h, where V_zz is the largest principal value in size of the electric field gradient at the nucleus, with the atoms at rest and no spin. η is that tensor's asymmetry, from 0 to 1, and near 1 the sign of C_Q means little. Q is 2.85783 for ²H, −25.58 for ¹⁷O, 772 for ¹¹⁵In, 107 for ⁷¹Ga and 122 for ⁶⁷Zn, in mb (Pyykkö, Mol. Phys. 116, 1328, 2018), the last good to 8%. The cores are frozen, so their polarisation is left out. The atoms described are any H, any hydroxyl's O, the nearest metal to any H on metal and, where electrons are trapped, the nearby metal or pair of metals whose spheres gain most s electrons in r²SCAN. Beside an H, those must also match the metals that hold the electrons in our DFT code. If that leaves no O or no metal, the most changed one is added, which is that within 4 Å whose 1s level the defect moves most, up or down. In, Ga and Zn count as bonded to O within 2.65, 2.35 and 2.5 Å, and to H within 2.45, 2.2 and 2.25, and H to O within 1.3. Against PySCF's r²SCAN with all electrons in 11 small molecules, the gradients at In, Ga and Zn were on average 10 to 12% too small with the usual potentials, and 2 to 4% with semicore ones, which free the next s and p shells. With either they were about 4% too small at O, and 3% too large at H. In four cells of amorphous InGaZnO₄, semicore potentials raised In's by 10%, Ga's by 9% and Zn's by 4%. No value here is corrected for that. In five defects' cells with the usual potentials, a cutoff of 600 eV or four k-points moved an element's in r²SCAN by under 1% on average. No larger cell was tried, and no second code has repeated a film. Against seven measured couplings of Zn, Ga and O in crystalline oxides and hydroxides, r²SCAN's median miss was 20%, which misses our bar of 15%, LAK's 20% and HSE06's 18%. r²SCAN's were 20 to 26% too small at three Ga, 43% at the one Zn, and up to 17% too large at three O. With semicore potentials, which we tried afterwards, its median miss was 18%. We found none at In or H, or in a film."], "members": [{"member": "cell 5, site 109, Zn 61 (5 O and 1 H)", "note": "Its form is of a sort that in HSE06 is almost never as stable as charge +1, except in Ga-rich films with no In.", "r²SCAN": 7.8, "LAK": 7.8, "HSE06": 7.7}, {"member": "cell 8, site 107, Zn 62 (3 O and 1 H)", "note": "Its form is shallow in r²SCAN, and may ionise in a larger cell. Its form lies over another that a wider search found at its site. Its form is of a sort that in HSE06 is almost never as stable as charge +1, except in Ga-rich films with no In.", "r²SCAN": 12.9, "LAK": 13.1, "HSE06": 13.4}, {"member": "cell 8, site 107, from a later search, Zn 64 (4 O and 1 H)", "note": "Its form is shallow in r²SCAN, and may ionise in a larger cell. Its form is of a sort that in HSE06 is almost never as stable as charge +1, except in Ga-rich films with no In.", "r²SCAN": 17.4, "LAK": 18.0, "HSE06": 17.8}, {"member": "cell 8, site 126, Zn 68 (3 O and 1 H)", "note": "Its form is shallow in r²SCAN, and may ionise in a larger cell. Its form leaves a lasting rearrangement of the film. Its form lies over another that a wider search found at its site. Its form is of a sort that in HSE06 is almost never as stable as charge +1, except in Ga-rich films with no In.", "r²SCAN": 29.5, "LAK": 30.1, "HSE06": 30.1}], "agreement": {"margin": 0.2, "all methods": {"on_each_member's_sign": {"agree": 4, "disagree": 0}, "on_each_pair's_order": {"agree": 6, "disagree": 0}}, "LAK against r²SCAN": {"on_each_member's_sign": {"agree": 4, "disagree": 0}, "on_each_pair's_order": {"agree": 6, "disagree": 0}, "mean_difference": 0.35, "mean_absolute_difference_as_percent_of_the_mean_size": 2.1, "mean_absolute_difference_in_changes_between_members_as_percent_of_their_mean_size": 3.2}, "HSE06 against r²SCAN": {"on_each_member's_sign": {"agree": 4, "disagree": 0}, "on_each_pair's_order": {"agree": 6, "disagree": 0}, "mean_difference": 0.35, "mean_absolute_difference_as_percent_of_the_mean_size": 2.4, "mean_absolute_difference_in_changes_between_members_as_percent_of_their_mean_size": 3.2}}}, {"quantity": "the size of ⁶⁷Zn's C_Q at the nearest metal to an H on metal at charge +1, in MHz", "methods_and_checks": ["Plane-wave PAW DFT in VASP 6.6.1, with the potentials In_d, Ga_d_GW, Zn, O and H, at 450 eV, in a periodic amorphous cell of about 72 metal atoms, made self-consistent at the one k-point (¼, ¼, ¼). Each run begins with a rough one in PBEsol, which in a charged cell gives a BRMIX warning, as it starts from neutral atoms. Every run is a single point at a structure that r²SCAN relaxed in our DFT code, in a cell that a learned potential had quenched. A defect's structure is a minimum from a search about one site. It needn't be the lowest there, nor its charge the stable one. The cell has one defect for about 100 O, and a uniform background cancels any charge. Its O are matched to the perfect film's by the least movement, which also names any vacant site, and a distance from the defect is from the nearest of that site and its H. r²SCAN and LAK are meta-GGAs, and HSE06 is a screened hybrid. A quadrupole coupling, as NMR sees it, is C_Q = eQV_zz/h, where V_zz is the largest principal value in size of the electric field gradient at the nucleus, with the atoms at rest and no spin. η is that tensor's asymmetry, from 0 to 1, and near 1 the sign of C_Q means little. Q is 2.85783 for ²H, −25.58 for ¹⁷O, 772 for ¹¹⁵In, 107 for ⁷¹Ga and 122 for ⁶⁷Zn, in mb (Pyykkö, Mol. Phys. 116, 1328, 2018), the last good to 8%. The cores are frozen, so their polarisation is left out. The atoms described are any H, any hydroxyl's O, the nearest metal to any H on metal and, where electrons are trapped, the nearby metal or pair of metals whose spheres gain most s electrons in r²SCAN. Beside an H, those must also match the metals that hold the electrons in our DFT code. If that leaves no O or no metal, the most changed one is added, which is that within 4 Å whose 1s level the defect moves most, up or down. In, Ga and Zn count as bonded to O within 2.65, 2.35 and 2.5 Å, and to H within 2.45, 2.2 and 2.25, and H to O within 1.3. Against PySCF's r²SCAN with all electrons in 11 small molecules, the gradients at In, Ga and Zn were on average 10 to 12% too small with the usual potentials, and 2 to 4% with semicore ones, which free the next s and p shells. With either they were about 4% too small at O, and 3% too large at H. In four cells of amorphous InGaZnO₄, semicore potentials raised In's by 10%, Ga's by 9% and Zn's by 4%. No value here is corrected for that. In five defects' cells with the usual potentials, a cutoff of 600 eV or four k-points moved an element's in r²SCAN by under 1% on average. No larger cell was tried, and no second code has repeated a film. Against seven measured couplings of Zn, Ga and O in crystalline oxides and hydroxides, r²SCAN's median miss was 20%, which misses our bar of 15%, LAK's 20% and HSE06's 18%. r²SCAN's were 20 to 26% too small at three Ga, 43% at the one Zn, and up to 17% too large at three O. With semicore potentials, which we tried afterwards, its median miss was 18%. We found none at In or H, or in a film."], "members": [{"member": "cell 6, site 150, Zn 64 (3 O and 1 H)", "r²SCAN": 18.5, "LAK": 18.9, "HSE06": 18.9}, {"member": "cell 8, site 107, Zn 62 (3 O and 1 H)", "note": "Its form leaves a lasting rearrangement of the film.", "r²SCAN": 24.8, "LAK": 24.7, "HSE06": 24.9}], "agreement": {"margin": 0.2, "all methods": {"on_each_member's_sign": {"agree": 2, "disagree": 0}, "on_each_pair's_order": {"agree": 1, "disagree": 0}}, "LAK against r²SCAN": {"on_each_member's_sign": {"agree": 2, "disagree": 0}, "on_each_pair's_order": {"agree": 1, "disagree": 0}, "mean_difference": 0.15, "mean_absolute_difference_as_percent_of_the_mean_size": 1.2, "mean_absolute_difference_in_changes_between_members_as_percent_of_their_mean_size": 7.9}, "HSE06 against r²SCAN": {"on_each_member's_sign": {"agree": 2, "disagree": 0}, "on_each_pair's_order": {"agree": 1, "disagree": 0}, "mean_difference": 0.25, "mean_absolute_difference_as_percent_of_the_mean_size": 1.2, "mean_absolute_difference_in_changes_between_members_as_percent_of_their_mean_size": 4.8}}}]}